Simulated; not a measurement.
{"material": "K in Ru at 400 K", "family": "solutes at the grain boundaries of liners, plugs and other chip metals", "design": {"metal": "Ru", "solute": "K", "kelvin": 400}, "subject": "A solute's segregation to high-angle grain boundaries of a metal", "method": "The DFT code: r²SCAN with PAW at 420 eV and Gaussian smearing of 0.2 eV, extrapolated to none, with spin where the host is Co, and a starting spin on solutes that may keep one. One solute lies in a crystal of 96 to 128 atoms, or at one of three high-angle boundaries in a periodic bicrystal of 80 to 112. The learned potential PET-OMat (or PET-MAD, for Ti, and for O and F in Co, Mo and W) picks up to four sites at each, and DFT relaxes them. The boundaries' widths, the harmonic vibrations and the thermal expansion come from such a potential. White and Coghlan's isotherm combines the sites. Each energy is corrected, from DFT's stress, for the strain that the cell would release if the grain could swell or the boundary widen. The boundary's stiffness is the potential's.", "check_against_measurements": {"summary": "No usable free energy of one solute was found measured in any of these metals, so the checks are on others. On fourteen pairs in Cu, Ni, Al, Pt and Nb, the change between two solutes was 0.28 eV off, against 0.46 for predicting no change, and on ten in Fe it was 0.55 against 0.35, mostly since P and S were 1.1 and 0.7 eV too strong, with nearly every large change in the right direction. The measured values were about 0.6 of ours, so the error grows with the strength. Four pairs in hcp metals were checked, which is too few for a verdict. Ca and Y in Mg (−0.37 and −0.25 eV) were near the −0.32 and −0.27 that we derived from single boundaries' profiles (Mouhib 2024, whose own value from the peak is about −0.16, and Robson 2016). Co and Cr in Zr were too strong by 1.2 and 0.5 eV, against tracer diffusion's −0.07 and 0 (Corvalán Moya 2007), and the cause is unchecked. In an as-grown Ru film, which needn't be at equilibrium, one impurity that segregates in our calculation wasn't enriched at the boundaries (Wang and co-workers). Nothing checks the deepest site or the added volume, and the clean boundaries' energies, which the reports print, failed a check against hot metals, by threefold in W and Mo.", "properties": {"free energy of segregation to the boundaries": {"bar": "unchecked", "least_change_taken_as_resolved": "0.7 eV"}}, "failed": {"a clean boundary's energy": "an error in a change of 0.60 in the logarithm, against a bar of 0.30 and 0.50 for predicting no change"}}, "limits": "Three ordered boundaries stand for a polycrystal's. The sites fill independently, so solutes neither attract nor repel one another, beyond their own images 5 to 10 Å away. Whether the solute would dissolve or precipitate isn't tested. A site is set aside if the boundary rebuilds around it and stays so without the solute. In the small cell one grain can slide about 1 Å towards a solute. Such sites are kept, and their number is rough. A solute with no preference comes out near −0.05 eV, since the sites that are counted can make several monolayers. The boundaries in Ti, hcp Co and Au include twins or other boundaries of low energy, since some that are more general rebuild in the potential. r²SCAN in the DFT code gives hcp Co a fault of −75 mJ/m², against a measured 27 (Korner 1983), and magnetises Pd, which is held nonmagnetic here. The causes are unchecked. A solute with spin starts from one state in each cell, and no lower one is sought. In test cells of non-magnetic metals, of which only Cu's had a grain boundary, other starts lowered none by more than 0.13 eV, except Co in Au (0.7 eV). At the twist boundaries of Ti and hcp Co, the k-mesh lacks some of the cell's symmetry along its long axis, which the DFT code may warn of. The effect wasn't measured.", "values": [{"property": "volume that one dissolved atom adds", "value": 9.027, "unit": "Å³"}, {"property": "free energy of segregation to the boundaries", "value": -0.898, "unit": "eV"}, {"property": "segregation energy at the deepest site that was calculated", "value": -2.336, "unit": "eV"}], "free_energy_of_segregation_eV_by_kelvin": {"400": -0.898, "500": -0.934, "600": -0.97, "700": -1.006, "800": -1.043, "900": -1.08}, "report": "Ru is hcp here, with a = 2.704 Å, c = 4.262 Å and a bulk modulus of 339 GPa.\nIn the grain, K (in place of one Ru, 12 neighbours at 2.75–2.80 Å and the next at 3.76) changes the volume by +9.03 Å³, or +67% of one Ru atom's. The learned potential PET-OMat relaxed that cell, and r²SCAN relaxed it further.\nThe energy to move one K from the grain to each site, without vibrations, so that a negative one attracts it. The learned potential PET-OMat picked and first relaxed these sites, and r²SCAN in the DFT code relaxed them further wherever its forces asked for that. A site's number names a place in that clean boundary, and is the same for every solute in this metal. Its count can take in other sites that are nearly alike.\n  Σ7(21-30) tilt, clean 1.90 J/m² at 0 K:\n    -2.34 eV, counted as 6.6 sites/nm² (in place of one Ru, 0.4 Å from site 2, 10 neighbours at 2.63–3.05 Å and the next at 3.25)\n  (11-22) twin, clean 0.77 J/m² at 0 K:\n    -0.76 eV, counted as 8.5 sites/nm² (in place of one Ru, 0.2 Å from site 3, with like sites only 2.65 Å apart, 12 neighbours at 2.71–2.88 Å and the next at 3.64)\n    -0.74 eV, counted as 16.9 sites/nm² (in place of one Ru, 0.2 Å from site 1, with like sites only 2.50 Å apart, 11 neighbours at 2.52–2.89 Å and the next at 3.50)\n    -0.20 eV, counted as 16.9 sites/nm² (in place of one Ru, 0.1 Å from site 2, with like sites only 2.65 Å apart, 12 neighbours at 2.72–2.89 Å and the next at 3.66)\n  Σ7(0001) twist, clean 1.19 J/m² at 0 K:\n    -2.09 eV, counted as 4.5 sites/nm² (in place of one Ru, with the grains slid, 1 neighbour at 2.38 Å and the next at 2.84)\nTo the three boundaries together, at 400 K and a quarter of a monolayer, the free energy of segregation is -0.90 eV. It would be -0.83 without the vibrations and thermal expansion, which are the learned potential's, on the structures that it relaxed.", "cells": [{"cell": "clean grain", "k_mesh": [5, 5, 5], "energy_eV": -565507.420461315, "stress_GPa": [[-0.1759, 0.0, -0.0], [0.0, -0.1759, -0.0], [-0.0, -0.0, -0.1115]], "total_site_moment_bohr_magnetons": 0.0, "start_made_by": "the ideal lattice", "start_angstrom": {"symbols": ["Ru", "Ru", "Ru", "Ru", "Ru", "Ru", "Ru", "Ru", "Ru", "Ru", "Ru", "Ru", "Ru", "Ru", "Ru", "Ru", "Ru", "Ru", "Ru", "Ru", "Ru", "Ru", "Ru", "Ru", "Ru", "Ru", "Ru", "Ru", "Ru", "Ru", "Ru", "Ru", "Ru", "Ru", "Ru", "Ru", "Ru", "Ru", "Ru", "Ru", "Ru", "Ru", "Ru", "Ru", "Ru", "Ru", "Ru", "Ru", "Ru", "Ru", "Ru", "Ru", "Ru", "Ru", "Ru", "Ru", "Ru", "Ru", "Ru", "Ru", "Ru", "Ru", "Ru", "Ru", "Ru", "Ru", "Ru", "Ru", "Ru", "Ru", "Ru", "Ru", "Ru", "Ru", "Ru", "Ru", "Ru", "Ru", "Ru", "Ru", "Ru", "Ru", "Ru", "Ru", "Ru", "Ru", "Ru", "Ru", "Ru", "Ru", "Ru", "Ru", "Ru", "Ru", "Ru", "Ru"], "cell": [[10.8148, 0.0, 0.0], [-5.4074, 9.365892, 0.0], [0.0, 0.0, 12.7848]], "positions": [[0.0, 0.0, 0.0], [0.0, 1.560982, 2.1308], [0.0, 0.0, 4.2616], [0.0, 1.560982, 6.3924], [0.0, 0.0, 8.5232], [0.0, 1.560982, 10.654], [-1.35185, 2.341473, 0.0], [-1.35185, 3.902455, 2.1308], [-1.35185, 2.341473, 4.2616], [-1.35185, 3.902455, 6.3924], [-1.35185, 2.341473, 8.5232], [-1.35185, 3.902455, 10.654], [-2.7037, 4.682946, 0.0], [-2.7037, 6.243928, 2.1308], [-2.7037, 4.682946, 4.2616], [-2.7037, 6.243928, 6.3924], [-2.7037, 4.682946, 8.5232], [-2.7037, 6.243928, 10.654], [-4.05555, 7.024419, 0.0], [-4.05555, 8.585401, 2.1308], [-4.05555, 7.024419, 4.2616], [-4.05555, 8.585401, 6.3924], [-4.05555, 7.024419, 8.5232], [-4.05555, 8.585401, 10.654], [2.7037, 0.0, 0.0], [2.7037, 1.560982, 2.1308], [2.7037, 0.0, 4.2616], [2.7037, 1.560982, 6.3924], [2.7037, 0.0, 8.5232], [2.7037, 1.560982, 10.654], [1.35185, 2.341473, 0.0], [1.35185, 3.902455, 2.1308], [1.35185, 2.341473, 4.2616], [1.35185, 3.902455, 6.3924], [1.35185, 2.341473, 8.5232], [1.35185, 3.902455, 10.654], [0.0, 4.682946, 0.0], [0.0, 6.243928, 2.1308], [0.0, 4.682946, 4.2616], [0.0, 6.243928, 6.3924], [0.0, 4.682946, 8.5232], [0.0, 6.243928, 10.654], [-1.35185, 7.024419, 0.0], [-1.35185, 8.585401, 2.1308], [-1.35185, 7.024419, 4.2616], [-1.35185, 8.585401, 6.3924], [-1.35185, 7.024419, 8.5232], [-1.35185, 8.585401, 10.654], [5.4074, 0.0, 0.0], [5.4074, 1.560982, 2.1308], [5.4074, 0.0, 4.2616], [5.4074, 1.560982, 6.3924], [5.4074, 0.0, 8.5232], [5.4074, 1.560982, 10.654], [4.05555, 2.341473, 0.0], [4.05555, 3.902455, 2.1308], [4.05555, 2.341473, 4.2616], [4.05555, 3.902455, 6.3924], [4.05555, 2.341473, 8.5232], [4.05555, 3.902455, 10.654], [2.7037, 4.682946, 0.0], [2.7037, 6.243928, 2.1308], [2.7037, 4.682946, 4.2616], [2.7037, 6.243928, 6.3924], [2.7037, 4.682946, 8.5232], [2.7037, 6.243928, 10.654], [1.35185, 7.024419, 0.0], [1.35185, 8.585401, 2.1308], [1.35185, 7.024419, 4.2616], [1.35185, 8.585401, 6.3924], [1.35185, 7.024419, 8.5232], [1.35185, 8.585401, 10.654], [8.1111, 0.0, 0.0], [8.1111, 1.560982, 2.1308], [8.1111, 0.0, 4.2616], [8.1111, 1.560982, 6.3924], [8.1111, 0.0, 8.5232], [8.1111, 1.560982, 10.654], [6.75925, 2.341473, 0.0], [6.75925, 3.902455, 2.1308], [6.75925, 2.341473, 4.2616], [6.75925, 3.902455, 6.3924], [6.75925, 2.341473, 8.5232], [6.75925, 3.902455, 10.654], [5.4074, 4.682946, 0.0], [5.4074, 6.243928, 2.1308], [5.4074, 4.682946, 4.2616], [5.4074, 6.243928, 6.3924], [5.4074, 4.682946, 8.5232], [5.4074, 6.243928, 10.654], [4.05555, 7.024419, 0.0], [4.05555, 8.585401, 2.1308], [4.05555, 7.024419, 4.2616], [4.05555, 8.585401, 6.3924], [4.05555, 7.024419, 8.5232], [4.05555, 8.585401, 10.654]]}, "relaxed_by_dft_angstrom": {"symbols": ["Ru", "Ru", "Ru", "Ru", "Ru", "Ru", "Ru", "Ru", "Ru", "Ru", "Ru", "Ru", "Ru", "Ru", "Ru", "Ru", "Ru", "Ru", "Ru", "Ru", "Ru", "Ru", "Ru", "Ru", "Ru", "Ru", "Ru", "Ru", "Ru", "Ru", "Ru", "Ru", "Ru", "Ru", "Ru", "Ru", "Ru", "Ru", "Ru", "Ru", "Ru", "Ru", "Ru", "Ru", "Ru", "Ru", "Ru", "Ru", "Ru", "Ru", "Ru", "Ru", "Ru", "Ru", "Ru", "Ru", "Ru", "Ru", "Ru", "Ru", "Ru", "Ru", "Ru", "Ru", "Ru", "Ru", "Ru", "Ru", "Ru", "Ru", "Ru", "Ru", "Ru", "Ru", "Ru", "Ru", "Ru", "Ru", "Ru", "Ru", "Ru", "Ru", "Ru", "Ru", "Ru", "Ru", "Ru", "Ru", "Ru", "Ru", "Ru", "Ru", "Ru", "Ru", "Ru", "Ru"], "cell": [[10.8148, 0.0, 0.0], [-5.4074, 9.365892, 0.0], [0.0, 0.0, 12.7848]], "positions": [[-0.0, -0.0, -0.0], [0.0, 1.560982, 2.1308], [-0.0, -0.0, 4.2616], [0.0, 1.560982, 6.3924], [-0.0, -0.0, 8.5232], [0.0, 1.560982, 10.654], [-1.35185, 2.341473, -0.0], [-1.35185, 3.902455, 2.1308], [-1.35185, 2.341473, 4.2616], [-1.35185, 3.902455, 6.3924], [-1.35185, 2.341473, 8.5232], [-1.35185, 3.902455, 10.654], [-2.7037, 4.682946, -0.0], [-2.7037, 6.243928, 2.1308], [-2.7037, 4.682946, 4.2616], [-2.7037, 6.243928, 6.3924], [-2.7037, 4.682946, 8.5232], [-2.7037, 6.243928, 10.654], [-4.05555, 7.024419, -0.0], [-4.05555, 8.585401, 2.1308], [-4.05555, 7.024419, 4.2616], [-4.05555, 8.585401, 6.3924], [-4.05555, 7.024419, 8.5232], [-4.05555, 8.585401, 10.654], [2.7037, -0.0, -0.0], [2.7037, 1.560982, 2.1308], [2.7037, -0.0, 4.2616], [2.7037, 1.560982, 6.3924], [2.7037, -0.0, 8.5232], [2.7037, 1.560982, 10.654], [1.35185, 2.341473, -0.0], [1.35185, 3.902455, 2.1308], [1.35185, 2.341473, 4.2616], [1.35185, 3.902455, 6.3924], [1.35185, 2.341473, 8.5232], [1.35185, 3.902455, 10.654], [-0.0, 4.682946, -0.0], [0.0, 6.243928, 2.1308], [-0.0, 4.682946, 4.2616], [0.0, 6.243928, 6.3924], [-0.0, 4.682946, 8.5232], [0.0, 6.243928, 10.654], [-1.35185, 7.024419, -0.0], [-1.35185, 8.585401, 2.1308], [-1.35185, 7.024419, 4.2616], [-1.35185, 8.585401, 6.3924], [-1.35185, 7.024419, 8.5232], [-1.35185, 8.585401, 10.654], [5.4074, -0.0, -0.0], [5.4074, 1.560982, 2.1308], [5.4074, -0.0, 4.2616], [5.4074, 1.560982, 6.3924], [5.4074, -0.0, 8.5232], [5.4074, 1.560982, 10.654], [4.05555, 2.341473, -0.0], [4.05555, 3.902455, 2.1308], [4.05555, 2.341473, 4.2616], [4.05555, 3.902455, 6.3924], [4.05555, 2.341473, 8.5232], [4.05555, 3.902455, 10.654], [2.7037, 4.682946, -0.0], [2.7037, 6.243928, 2.1308], [2.7037, 4.682946, 4.2616], [2.7037, 6.243928, 6.3924], [2.7037, 4.682946, 8.5232], [2.7037, 6.243928, 10.654], [1.35185, 7.024419, -0.0], [1.35185, 8.585401, 2.1308], [1.35185, 7.024419, 4.2616], [1.35185, 8.585401, 6.3924], [1.35185, 7.024419, 8.5232], [1.35185, 8.585401, 10.654], [8.1111, -0.0, -0.0], [8.1111, 1.560982, 2.1308], [8.1111, -0.0, 4.2616], [8.1111, 1.560982, 6.3924], [8.1111, -0.0, 8.5232], [8.1111, 1.560982, 10.654], [6.75925, 2.341473, -0.0], [6.75925, 3.902455, 2.1308], [6.75925, 2.341473, 4.2616], [6.75925, 3.902455, 6.3924], [6.75925, 2.341473, 8.5232], [6.75925, 3.902455, 10.654], [5.4074, 4.682946, -0.0], [5.4074, 6.243928, 2.1308], [5.4074, 4.682946, 4.2616], [5.4074, 6.243928, 6.3924], [5.4074, 4.682946, 8.5232], [5.4074, 6.243928, 10.654], [4.05555, 7.024419, -0.0], [4.05555, 8.585401, 2.1308], [4.05555, 7.024419, 4.2616], [4.05555, 8.585401, 6.3924], [4.05555, 7.024419, 8.5232], [4.05555, 8.585401, 10.654]]}}, {"cell": "grain with one K", "site": "in place of one Ru, 12 neighbours at 2.75–2.80 Å and the next at 3.76", "energy_from_the_grain_eV": 0.0, "k_mesh": [5, 5, 5], "energy_eV": -561152.534694362, "stress_GPa": [[-2.2169, -0.0, -0.0], [-0.0, -2.2169, -0.0], [-0.0, -0.0, -3.1169]], "total_site_moment_bohr_magnetons": 0.0, "start_made_by": "relaxation in the learned potential PET-OMat", "start_angstrom": {"symbols": ["K", "Ru", "Ru", "Ru", "Ru", "Ru", "Ru", "Ru", "Ru", "Ru", "Ru", "Ru", "Ru", "Ru", "Ru", "Ru", "Ru", "Ru", "Ru", "Ru", "Ru", "Ru", "Ru", "Ru", "Ru", "Ru", "Ru", "Ru", "Ru", "Ru", "Ru", "Ru", "Ru", "Ru", "Ru", "Ru", "Ru", "Ru", "Ru", "Ru", "Ru", "Ru", "Ru", "Ru", "Ru", "Ru", "Ru", "Ru", "Ru", "Ru", "Ru", "Ru", "Ru", "Ru", "Ru", "Ru", "Ru", "Ru", "Ru", "Ru", "Ru", "Ru", "Ru", "Ru", "Ru", "Ru", "Ru", "Ru", "Ru", "Ru", "Ru", "Ru", "Ru", "Ru", "Ru", "Ru", "Ru", "Ru", "Ru", "Ru", "Ru", "Ru", "Ru", "Ru", "Ru", "Ru", "Ru", "Ru", "Ru", "Ru", "Ru", "Ru", "Ru", "Ru", "Ru", "Ru"], "cell": [[10.8148, 0.0, 0.0], [-5.4074, 9.365892, 0.0], [0.0, 0.0, 12.7848]], "positions": [[0.000944, 0.003896, 0.004883], [0.000944, 1.615962, 2.231115], [0.000944, 0.003896, 4.266174], [0.000944, 1.563977, 6.397283], [0.000944, 0.003896, 8.528392], [0.000944, 1.615962, 10.563451], [-1.394865, 2.427216, 0.004883], [-1.353296, 3.91403, 2.154544], [-1.361887, 2.352873, 4.28571], [-1.351181, 3.911917, 6.397283], [-1.361887, 2.352873, 8.508856], [-1.353296, 3.91403, 10.640022], [-2.6897, 4.69438, 0.004883], [-2.697301, 6.241915, 2.154544], [-2.705921, 4.685015, 4.27333], [-2.698074, 6.244803, 6.397283], [-2.705921, 4.685015, 8.521236], [-2.697301, 6.241915, 10.640022], [-4.005704, 6.949322, 0.004883], [-4.010366, 8.563756, 2.231115], [-4.053598, 7.015054, 4.28571], [-4.055387, 8.589748, 6.397283], [-4.053598, 7.015054, 8.508856], [-4.010366, 8.563756, 10.563451], [2.797505, 0.001043, 0.004883], [2.687863, 1.55519, 2.123882], [2.716633, 0.009655, 4.28571], [2.707114, 1.566304, 6.397283], [2.716633, 0.009655, 8.508856], [2.687863, 1.55519, 10.670684], [1.396754, 2.427216, 0.004883], [1.355184, 3.91403, 2.154544], [1.363776, 2.352873, 4.28571], [1.35307, 3.911917, 6.397283], [1.363776, 2.352873, 8.508856], [1.355184, 3.91403, 10.640022], [0.000944, 4.680581, 0.004883], [0.000944, 6.247824, 2.137559], [0.000944, 4.692056, 4.269918], [0.000944, 6.247824, 6.397283], [0.000944, 4.692056, 8.524648], [0.000944, 6.247824, 10.657007], [-1.356329, 7.031446, 0.004883], [-1.343061, 8.587528, 2.154544], [-1.346391, 7.025709, 4.269918], [-1.345948, 8.586753, 6.397283], [-1.346391, 7.025709, 8.524648], [-1.343061, 8.587528, 10.640022], [5.408344, -0.011179, 0.004883], [5.408344, 1.565241, 2.139797], [5.408344, 0.007551, 4.27333], [5.408344, 1.570024, 6.397283], [5.408344, 0.007551, 8.521236], [5.408344, 1.565241, 10.654768], [4.056615, 2.345439, 0.004883], [4.056808, 3.90617, 2.139797], [4.054017, 2.343939, 4.263872], [4.06095, 3.903779, 6.397283], [4.054017, 2.343939, 8.530694], [4.056808, 3.90617, 10.654768], [2.691589, 4.69438, 0.004883], [2.699189, 6.241915, 2.154544], [2.707809, 4.685015, 4.27333], [2.699962, 6.244803, 6.397283], [2.707809, 4.685015, 8.521236], [2.699189, 6.241915, 10.640022], [1.358217, 7.031446, 0.004883], [1.344949, 8.587528, 2.154544], [1.348279, 7.025709, 4.269918], [1.347837, 8.586753, 6.397283], [1.348279, 7.025709, 8.524648], [1.344949, 8.587528, 10.640022], [8.019183, 0.001043, 0.004883], [8.128826, 1.55519, 2.123882], [8.100056, 0.009655, 4.28571], [8.109574, 1.566304, 6.397283], [8.100056, 0.009655, 8.508856], [8.128826, 1.55519, 10.670684], [6.760074, 2.345439, 0.004883], [6.75988, 3.90617, 2.139797], [6.762672, 2.343939, 4.263872], [6.755738, 3.903779, 6.397283], [6.762672, 2.343939, 8.530694], [6.75988, 3.90617, 10.654768], [5.408344, 4.686703, 0.004883], [5.408344, 6.267202, 2.123882], [5.408344, 4.689703, 4.263872], [5.408344, 6.244972, 6.397283], [5.408344, 4.689703, 8.530694], [5.408344, 6.267202, 10.670684], [4.007593, 6.949322, 0.004883], [4.012254, 8.563756, 2.231115], [4.055487, 7.015054, 4.28571], [4.057275, 8.589748, 6.397283], [4.055487, 7.015054, 8.508856], [4.012254, 8.563756, 10.563451]]}, "relaxed_by_dft_angstrom": {"symbols": ["K", "Ru", "Ru", "Ru", "Ru", "Ru", "Ru", "Ru", "Ru", "Ru", "Ru", "Ru", "Ru", "Ru", "Ru", "Ru", "Ru", "Ru", "Ru", "Ru", "Ru", "Ru", "Ru", "Ru", "Ru", "Ru", "Ru", "Ru", "Ru", "Ru", "Ru", "Ru", "Ru", "Ru", "Ru", "Ru", "Ru", "Ru", "Ru", "Ru", "Ru", "Ru", "Ru", "Ru", "Ru", "Ru", "Ru", "Ru", "Ru", "Ru", "Ru", "Ru", "Ru", "Ru", "Ru", "Ru", "Ru", "Ru", "Ru", "Ru", "Ru", "Ru", "Ru", "Ru", "Ru", "Ru", "Ru", "Ru", "Ru", "Ru", "Ru", "Ru", "Ru", "Ru", "Ru", "Ru", "Ru", "Ru", "Ru", "Ru", "Ru", "Ru", "Ru", "Ru", "Ru", "Ru", "Ru", "Ru", "Ru", "Ru", "Ru", "Ru", "Ru", "Ru", "Ru", "Ru"], "cell": [[10.8148, 0.0, 0.0], [-5.4074, 9.365892, 0.0], [0.0, 0.0, 12.7848]], "positions": [[0.000944, 0.003896, 0.004883], [0.000944, 1.616206, 2.235353], [0.000944, 0.003896, 4.271081], [0.000944, 1.568049, 6.397283], [0.000944, 0.003896, 8.523485], [0.000944, 1.616206, 10.559213], [-1.397005, 2.429816, 0.004883], [-1.353768, 3.910609, 2.153996], [-1.364082, 2.352798, 4.283578], [-1.351321, 3.91308, 6.397283], [-1.364082, 2.352798, 8.510988], [-1.353768, 3.910609, 10.64057], [-2.690033, 4.694188, 0.004883], [-2.700499, 6.243217, 2.153996], [-2.706572, 4.684639, 4.273093], [-2.697136, 6.2441, 6.397283], [-2.706572, 4.684639, 8.521473], [-2.700499, 6.243217, 10.64057], [-4.004523, 6.946169, 0.004883], [-4.010155, 8.563634, 2.235353], [-4.054761, 7.013191, 4.283578], [-4.05186, 8.587712, 6.397283], [-4.054761, 7.013191, 8.510988], [-4.010155, 8.563634, 10.559213], [2.800827, 0.001597, 0.004883], [2.686442, 1.554369, 2.126828], [2.717665, 0.011593, 4.283578], [2.707648, 1.566613, 6.397283], [2.717665, 0.011593, 8.510988], [2.686442, 1.554369, 10.667738], [1.398894, 2.429816, 0.004883], [1.355656, 3.910609, 2.153996], [1.36597, 2.352798, 4.283578], [1.35321, 3.91308, 6.397283], [1.36597, 2.352798, 8.510988], [1.355656, 3.910609, 10.64057], [0.000944, 4.6761, 0.004883], [0.000944, 6.247824, 2.140238], [0.000944, 4.68948, 4.266496], [0.000944, 6.247824, 6.397283], [0.000944, 4.68948, 8.52807], [0.000944, 6.247824, 10.654328], [-1.360209, 7.033687, 0.004883], [-1.345787, 8.589647, 2.153996], [-1.348622, 7.026997, 4.266496], [-1.344871, 8.586293, 6.397283], [-1.348622, 7.026997, 8.52807], [-1.345787, 8.589647, 10.64057], [5.408344, -0.010795, 0.004883], [5.408344, 1.565426, 2.139211], [5.408344, 0.008303, 4.273093], [5.408344, 1.567571, 6.397283], [5.408344, 0.008303, 8.521473], [5.408344, 1.565426, 10.655355], [4.051493, 2.342482, 0.004883], [4.056969, 3.906077, 2.139211], [4.054635, 2.344296, 4.26444], [4.058826, 3.905005, 6.397283], [4.054635, 2.344296, 8.530126], [4.056969, 3.906077, 10.655355], [2.691921, 4.694188, 0.004883], [2.702388, 6.243217, 2.153996], [2.708461, 4.684639, 4.273093], [2.699024, 6.2441, 6.397283], [2.708461, 4.684639, 8.521473], [2.702388, 6.243217, 10.64057], [1.362097, 7.033687, 0.004883], [1.347676, 8.589647, 2.153996], [1.35051, 7.026997, 4.266496], [1.346759, 8.586293, 6.397283], [1.35051, 7.026997, 8.52807], [1.347676, 8.589647, 10.64057], [8.015862, 0.001597, 0.004883], [8.130246, 1.554369, 2.126828], [8.099023, 0.011593, 4.283578], [8.109041, 1.566613, 6.397283], [8.099023, 0.011593, 8.510988], [8.130246, 1.554369, 10.667738], [6.765195, 2.342482, 0.004883], [6.75972, 3.906077, 2.139211], [6.762053, 2.344296, 4.26444], [6.757862, 3.905005, 6.397283], [6.762053, 2.344296, 8.530126], [6.75972, 3.906077, 10.655355], [5.408344, 4.692617, 0.004883], [5.408344, 6.268843, 2.126828], [5.408344, 4.688989, 4.26444], [5.408344, 6.244356, 6.397283], [5.408344, 4.688989, 8.530126], [5.408344, 6.268843, 10.667738], [4.006411, 6.946169, 0.004883], [4.012043, 8.563634, 2.235353], [4.056649, 7.013191, 4.283578], [4.053748, 8.587712, 6.397283], [4.056649, 7.013191, 8.510988], [4.012043, 8.563634, 10.559213]]}}, {"cell": "clean Σ7(21-30) tilt boundary", "k_mesh": [4, 5, 2], "energy_eV": -518367.3519199305, "stress_GPa": [[-1.9468, 0.0, -0.1943], [0.0, -1.3993, 0.0], [-0.1943, 0.0, 0.2941]], "total_site_moment_bohr_magnetons": 0.0, "start_made_by": "relaxation in the learned potential PET-OMat", "start_angstrom": {"symbols": ["Ru", "Ru", "Ru", "Ru", "Ru", "Ru", "Ru", "Ru", "Ru", "Ru", "Ru", "Ru", "Ru", "Ru", "Ru", "Ru", "Ru", "Ru", "Ru", "Ru", "Ru", "Ru", "Ru", "Ru", "Ru", "Ru", "Ru", "Ru", "Ru", "Ru", "Ru", "Ru", "Ru", "Ru", "Ru", "Ru", "Ru", "Ru", "Ru", "Ru", "Ru", "Ru", "Ru", "Ru", "Ru", "Ru", "Ru", "Ru", "Ru", "Ru", "Ru", "Ru", "Ru", "Ru", "Ru", "Ru", "Ru", "Ru", "Ru", "Ru", "Ru", "Ru", "Ru", "Ru", "Ru", "Ru", "Ru", "Ru", "Ru", "Ru", "Ru", "Ru", "Ru", "Ru", "Ru", "Ru", "Ru", "Ru", "Ru", "Ru", "Ru", "Ru", "Ru", "Ru", "Ru", "Ru", "Ru", "Ru"], "cell": [[8.5232, 0.0, 0.0], [0.0, 7.153318, 0.0], [1.70464, 0.0, 19.963102]], "positions": [[2.776011, 2.467743, 15.39918], [4.81435, 0.773659, 15.719902], [2.808859, 4.809463, 16.422258], [4.910156, 3.308868, 16.615351], [2.728512, 0.270566, 17.133561], [4.891483, 5.930057, 17.470215], [2.756211, 2.788362, 18.078582], [4.881137, 1.284975, 18.338855], [2.767071, 5.379304, 18.95498], [4.892705, 3.832356, 19.229319], [2.755168, 0.773532, 19.828741], [3.191268, 6.391709, 0.158224], [1.053731, 3.332886, 0.757645], [3.179365, 1.785938, 1.031984], [1.065299, 5.880266, 1.648109], [3.190225, 4.376879, 1.908382], [1.054953, 1.235184, 2.516749], [3.217925, 6.894676, 2.853404], [1.03628, 3.856374, 3.371614], [3.137577, 2.355778, 3.564706], [1.132086, 6.391582, 4.267062], [3.170425, 4.697498, 4.587784], [1.891945, 6.044402, 14.569336], [4.115206, 4.350318, 14.248614], [1.859097, 1.232805, 13.546257], [4.0194, 6.885527, 13.353165], [1.939445, 3.847225, 12.834955], [4.038073, 2.353398, 12.4983], [1.911745, 6.365021, 11.889934], [4.048419, 4.861634, 11.62966], [1.900885, 1.802645, 11.013536], [4.036851, 0.255697, 10.739197], [1.912788, 4.350191, 10.139775], [4.033648, 2.81505, 9.847189], [1.909585, 6.909545, 9.247768], [4.045551, 5.362597, 8.973429], [1.898017, 2.303607, 8.357304], [4.034691, 0.800221, 8.097031], [1.908363, 4.811843, 7.488664], [4.006992, 3.318017, 7.15201], [1.927036, 0.279715, 6.6338], [4.087339, 5.932437, 6.440707], [1.83123, 2.814923, 5.738351], [4.054491, 1.120839, 5.417629], [7.037611, 2.467743, 15.39918], [9.07595, 0.773659, 15.719902], [7.070459, 4.809463, 16.422258], [9.171756, 3.308868, 16.615351], [6.990112, 0.270566, 17.133561], [9.153083, 5.930057, 17.470215], [7.017811, 2.788362, 18.078582], [9.142737, 1.284975, 18.338855], [7.028671, 5.379304, 18.95498], [9.154305, 3.832356, 19.229319], [7.016768, 0.773532, 19.828741], [7.452868, 6.391709, 0.158224], [5.315331, 3.332886, 0.757645], [7.440965, 1.785938, 1.031984], [5.326899, 5.880266, 1.648109], [7.451825, 4.376879, 1.908382], [5.316553, 1.235184, 2.516749], [7.479525, 6.894676, 2.853404], [5.29788, 3.856374, 3.371614], [7.399177, 2.355778, 3.564706], [5.393686, 6.391582, 4.267062], [7.432025, 4.697498, 4.587784], [6.153545, 6.044402, 14.569336], [8.376806, 4.350318, 14.248614], [6.120697, 1.232805, 13.546257], [8.281, 6.885527, 13.353165], [6.201045, 3.847225, 12.834955], [8.299673, 2.353398, 12.4983], [6.173345, 6.365021, 11.889934], [8.310019, 4.861634, 11.62966], [6.162485, 1.802645, 11.013536], [8.298451, 0.255697, 10.739197], [6.174388, 4.350191, 10.139775], [8.295248, 2.81505, 9.847189], [6.171185, 6.909545, 9.247768], [8.307151, 5.362597, 8.973429], [6.159617, 2.303607, 8.357304], [8.296291, 0.800221, 8.097031], [6.169963, 4.811843, 7.488664], [8.268592, 3.318017, 7.15201], [6.188636, 0.279715, 6.6338], [8.348939, 5.932437, 6.440707], [6.09283, 2.814923, 5.738351], [8.316091, 1.120839, 5.417629]]}, "relaxed_by_dft_angstrom": {"symbols": ["Ru", "Ru", "Ru", "Ru", "Ru", "Ru", "Ru", "Ru", "Ru", "Ru", "Ru", "Ru", "Ru", "Ru", "Ru", "Ru", "Ru", "Ru", "Ru", "Ru", "Ru", "Ru", "Ru", "Ru", "Ru", "Ru", "Ru", "Ru", "Ru", "Ru", "Ru", "Ru", "Ru", "Ru", "Ru", "Ru", "Ru", "Ru", "Ru", "Ru", "Ru", "Ru", "Ru", "Ru", "Ru", "Ru", "Ru", "Ru", "Ru", "Ru", "Ru", "Ru", "Ru", "Ru", "Ru", "Ru", "Ru", "Ru", "Ru", "Ru", "Ru", "Ru", "Ru", "Ru", "Ru", "Ru", "Ru", "Ru", "Ru", "Ru", "Ru", "Ru", "Ru", "Ru", "Ru", "Ru", "Ru", "Ru", "Ru", "Ru", "Ru", "Ru", "Ru", "Ru", "Ru", "Ru", "Ru", "Ru"], "cell": [[8.5232, 0.0, 0.0], [0.0, 7.153318, 0.0], [1.70464, 0.0, 19.963102]], "positions": [[2.792939, 2.470579, 15.385663], [4.820038, 0.774963, 15.722525], [2.79721, 4.809615, 16.422747], [4.915034, 3.316141, 16.624051], [2.727698, 0.266132, 17.116726], [4.895806, 5.927528, 17.459346], [2.752251, 2.7919, 18.072593], [4.882865, 1.288611, 18.333454], [2.772863, 5.387952, 18.953972], [4.893718, 3.840813, 19.221853], [2.755332, 0.76991, 19.826138], [3.191104, 6.395331, 0.160826], [1.052719, 3.324428, 0.765111], [3.173573, 1.777289, 1.032992], [1.063571, 5.87663, 1.65351], [3.194185, 4.373341, 1.914371], [1.05063, 1.237713, 2.527618], [3.218738, 6.89911, 2.870238], [1.031402, 3.849101, 3.362913], [3.149226, 2.355627, 3.564217], [1.126398, 6.390279, 4.264439], [3.153497, 4.694662, 4.601301], [1.875017, 6.047238, 14.582852], [4.109518, 4.351622, 14.24599], [1.870746, 1.232956, 13.545768], [4.014522, 6.8928, 13.344464], [1.940258, 3.842791, 12.851789], [4.03375, 2.350869, 12.509169], [1.915705, 6.368559, 11.895922], [4.046691, 4.86527, 11.635061], [1.895093, 1.811293, 11.014543], [4.035839, 0.264154, 10.746662], [1.912624, 4.346569, 10.142377], [4.033812, 2.818672, 9.844587], [1.910598, 6.901087, 9.240302], [4.051343, 5.353948, 8.972421], [1.899745, 2.299971, 8.351903], [4.030731, 0.796682, 8.091042], [1.912686, 4.814372, 7.477795], [4.006178, 3.322451, 7.135175], [1.931914, 0.272442, 6.6425], [4.07569, 5.932286, 6.441196], [1.836918, 2.81362, 5.740974], [4.071419, 1.118003, 5.404112], [7.054539, 2.470579, 15.385663], [9.081638, 0.774963, 15.722525], [7.05881, 4.809615, 16.422747], [9.176634, 3.316141, 16.624051], [6.989298, 0.266132, 17.116726], [9.157406, 5.927528, 17.459346], [7.013851, 2.7919, 18.072593], [9.144465, 1.288611, 18.333454], [7.034463, 5.387952, 18.953972], [9.155318, 3.840813, 19.221853], [7.016932, 0.76991, 19.826138], [7.452704, 6.395331, 0.160826], [5.314319, 3.324428, 0.765111], [7.435173, 1.777289, 1.032992], [5.325171, 5.87663, 1.65351], [7.455785, 4.373341, 1.914371], [5.31223, 1.237713, 2.527618], [7.480338, 6.89911, 2.870238], [5.293002, 3.849101, 3.362913], [7.410826, 2.355627, 3.564217], [5.387998, 6.390279, 4.264439], [7.415097, 4.694662, 4.601301], [6.136617, 6.047238, 14.582852], [8.371118, 4.351622, 14.24599], [6.132346, 1.232956, 13.545768], [8.276122, 6.8928, 13.344464], [6.201858, 3.842791, 12.851789], [8.29535, 2.350869, 12.509169], [6.177305, 6.368559, 11.895922], [8.308291, 4.86527, 11.635061], [6.156693, 1.811293, 11.014543], [8.297439, 0.264154, 10.746662], [6.174224, 4.346569, 10.142377], [8.295412, 2.818672, 9.844587], [6.172198, 6.901087, 9.240302], [8.312943, 5.353948, 8.972421], [6.161345, 2.299971, 8.351903], [8.292331, 0.796682, 8.091042], [6.174286, 4.814372, 7.477795], [8.267778, 3.322451, 7.135175], [6.193514, 0.272442, 6.6425], [8.33729, 5.932286, 6.441196], [6.098518, 2.81362, 5.740974], [8.333019, 1.118003, 5.404112]]}}, {"cell": "Σ7(21-30) tilt boundary with one K", "site": "in place of one Ru, 0.4 Å from site 2, 10 neighbours at 2.63–3.05 Å and the next at 3.25", "energy_from_the_grain_eV": -2.336, "k_mesh": [4, 5, 2], "energy_eV": -514014.71913653513, "stress_GPa": [[-4.0559, -0.2514, 1.0835], [-0.2514, -2.8404, 0.9956], [1.0835, 0.9956, -3.6734]], "total_site_moment_bohr_magnetons": 0.0, "start_made_by": "relaxation in the learned potential PET-OMat", "start_angstrom": {"symbols": ["Ru", "Ru", "Ru", "Ru", "Ru", "Ru", "Ru", "Ru", "Ru", "Ru", "Ru", "Ru", "Ru", "Ru", "Ru", "Ru", "Ru", "Ru", "Ru", "Ru", "Ru", "Ru", "Ru", "Ru", "Ru", "Ru", "Ru", "Ru", "Ru", "Ru", "Ru", "Ru", "Ru", "Ru", "Ru", "Ru", "Ru", "Ru", "Ru", "Ru", "Ru", "Ru", "K", "Ru", "Ru", "Ru", "Ru", "Ru", "Ru", "Ru", "Ru", "Ru", "Ru", "Ru", "Ru", "Ru", "Ru", "Ru", "Ru", "Ru", "Ru", "Ru", "Ru", "Ru", "Ru", "Ru", "Ru", "Ru", "Ru", "Ru", "Ru", "Ru", "Ru", "Ru", "Ru", "Ru", "Ru", "Ru", "Ru", "Ru", "Ru", "Ru", "Ru", "Ru", "Ru", "Ru", "Ru", "Ru"], "cell": [[8.5232, 0.0, 0.0], [0.0, 7.153318, 0.0], [1.70464, 0.0, 19.963102]], "positions": [[2.830594, 2.48935, 15.366402], [4.847936, 0.819682, 15.728786], [2.856972, 4.841885, 16.421276], [4.964934, 3.355841, 16.600191], [2.776915, 0.307959, 17.109803], [4.955251, 5.974435, 17.435366], [2.810711, 2.837381, 18.037538], [4.946592, 1.343566, 18.314872], [2.839297, 5.44727, 18.92655], [4.964311, 3.892439, 19.180309], [2.829498, 0.831166, 19.797451], [3.263781, 6.462686, 0.129696], [1.129592, 3.385407, 0.704727], [3.258463, 1.847598, 1.004728], [1.140383, 5.951812, 1.598269], [3.287432, 4.440258, 1.819667], [1.149282, 1.318324, 2.490825], [3.29173, 6.968736, 2.850162], [1.114233, 3.966054, 3.206701], [3.351145, 2.416029, 3.557664], [1.155363, 6.470173, 4.256835], [3.268456, 4.8689, 4.457696], [1.818815, 6.025407, 14.623133], [4.091223, 4.357214, 14.246674], [1.841835, 1.19643, 13.56709], [3.965356, 6.870451, 13.38253], [1.900301, 3.803095, 12.898523], [3.986028, 2.315534, 12.563605], [1.862302, 6.327386, 11.94535], [3.991175, 4.825118, 11.676043], [1.835068, 1.776011, 11.050665], [3.975056, 0.221492, 10.796288], [1.850756, 4.290199, 10.202162], [3.978163, 2.763804, 9.893356], [1.839255, 6.826774, 9.307067], [3.998133, 5.309078, 9.047762], [1.832912, 2.224705, 8.45551], [3.937221, 0.734367, 8.118638], [1.858294, 4.82249, 7.624457], [3.980115, 3.263899, 7.236392], [1.837869, 0.130224, 6.689347], [4.012742, 5.802946, 6.4576], [1.531418, 2.79339, 5.557396], [4.022878, 1.035257, 5.395935], [7.091696, 2.487328, 15.368928], [9.111276, 0.819797, 15.72814], [7.116914, 4.840777, 16.422798], [9.22582, 3.355981, 16.599559], [7.039003, 0.306037, 17.106822], [9.215937, 5.973666, 17.4326], [7.07351, 2.835487, 18.041245], [9.206528, 1.343117, 18.314694], [7.101144, 5.445476, 18.929332], [9.222298, 3.892419, 19.18095], [7.088897, 0.827505, 19.800008], [7.523491, 6.459913, 0.125936], [5.396661, 3.377982, 0.718013], [7.517885, 1.841005, 1.008501], [5.406013, 5.948321, 1.613637], [7.51544, 4.44018, 1.830766], [5.413858, 1.293527, 2.479578], [7.558458, 6.956737, 2.821578], [5.392712, 3.923569, 3.306707], [7.511992, 2.411974, 3.565985], [5.472064, 6.475526, 4.257539], [7.488589, 4.751403, 4.513291], [6.079624, 6.025787, 14.624383], [8.350461, 4.356499, 14.248228], [6.102461, 1.196775, 13.570606], [8.227811, 6.869654, 13.384253], [6.161134, 3.800668, 12.894663], [8.249861, 2.314108, 12.567187], [6.12404, 6.323604, 11.948364], [8.253323, 4.822961, 11.678266], [6.095062, 1.765863, 11.062699], [8.235096, 0.220035, 10.799939], [6.107299, 4.290906, 10.206543], [8.221276, 2.756905, 9.900027], [6.097939, 6.852746, 9.304622], [8.225948, 5.300544, 9.049169], [6.076193, 2.209299, 8.410276], [8.230954, 0.729512, 8.129588], [6.090214, 4.765923, 7.561723], [8.109759, 3.252456, 7.284173], [6.080452, 0.16055, 6.741055], [8.272336, 5.775178, 6.492933], [6.057928, 2.826816, 5.738762], [8.029764, 0.926605, 5.440502]]}, "relaxed_by_dft_angstrom": {"symbols": ["Ru", "Ru", "Ru", "Ru", "Ru", "Ru", "Ru", "Ru", "Ru", "Ru", "Ru", "Ru", "Ru", "Ru", "Ru", "Ru", "Ru", "Ru", "Ru", "Ru", "Ru", "Ru", "Ru", "Ru", "Ru", "Ru", "Ru", "Ru", "Ru", "Ru", "Ru", "Ru", "Ru", "Ru", "Ru", "Ru", "Ru", "Ru", "Ru", "Ru", "Ru", "Ru", "K", "Ru", "Ru", "Ru", "Ru", "Ru", "Ru", "Ru", "Ru", "Ru", "Ru", "Ru", "Ru", "Ru", "Ru", "Ru", "Ru", "Ru", "Ru", "Ru", "Ru", "Ru", "Ru", "Ru", "Ru", "Ru", "Ru", "Ru", "Ru", "Ru", "Ru", "Ru", "Ru", "Ru", "Ru", "Ru", "Ru", "Ru", "Ru", "Ru", "Ru", "Ru", "Ru", "Ru", "Ru", "Ru"], "cell": [[8.5232, 0.0, 0.0], [0.0, 7.153318, 0.0], [1.70464, 0.0, 19.963102]], "positions": [[2.823609, 2.482417, 15.371638], [4.851072, 0.815027, 15.724946], [2.863461, 4.836827, 16.424701], [4.960742, 3.347212, 16.598513], [2.774244, 0.29822, 17.108648], [4.952132, 5.964397, 17.430672], [2.807251, 2.829183, 18.039849], [4.944476, 1.332312, 18.312588], [2.837738, 5.437523, 18.931874], [4.963176, 3.884011, 19.188047], [2.826359, 0.824348, 19.792519], [3.263969, 6.452102, 0.132733], [1.131584, 3.374204, 0.711913], [3.253045, 1.842225, 1.001066], [1.14062, 5.931892, 1.610338], [3.280628, 4.428175, 1.828851], [1.149171, 1.301113, 2.476605], [3.280857, 6.953938, 2.840615], [1.098728, 3.953872, 3.214302], [3.363648, 2.388758, 3.551707], [1.163257, 6.460547, 4.265865], [3.278974, 4.858509, 4.474485], [1.827761, 6.021218, 14.618524], [4.092156, 4.358484, 14.25001], [1.836659, 1.199412, 13.565552], [3.973341, 6.873478, 13.382768], [1.904968, 3.809679, 12.906442], [3.987812, 2.321549, 12.571357], [1.868128, 6.331645, 11.944671], [3.989028, 4.836041, 11.67379], [1.83285, 1.786437, 11.047979], [3.980795, 0.230625, 10.793633], [1.850469, 4.297987, 10.189792], [3.977238, 2.774256, 9.888218], [1.846002, 6.842203, 9.293663], [4.003338, 5.328383, 9.042822], [1.830808, 2.241349, 8.460862], [3.94526, 0.754188, 8.120058], [1.867873, 4.83073, 7.624615], [3.978263, 3.27094, 7.250915], [1.839898, 0.160195, 6.6842], [4.026887, 5.831276, 6.458136], [1.518258, 2.815498, 5.544007], [4.005888, 1.056624, 5.416342], [7.08228, 2.480007, 15.37549], [9.11546, 0.816503, 15.723045], [7.121152, 4.836096, 16.425249], [9.21959, 3.348596, 16.597878], [7.037537, 0.295556, 17.102219], [9.212652, 5.961627, 17.426892], [7.069365, 2.826768, 18.047635], [9.202678, 1.332682, 18.310883], [7.100373, 5.436075, 18.935144], [9.222282, 3.88174, 19.184853], [7.085406, 0.818575, 19.79883], [7.525529, 6.450697, 0.128089], [5.399166, 3.363325, 0.72381], [7.517204, 1.831647, 1.004661], [5.40128, 5.932411, 1.616381], [7.507972, 4.427516, 1.840068], [5.41235, 1.273091, 2.458716], [7.554145, 6.945177, 2.824838], [5.394654, 3.908267, 3.311629], [7.515252, 2.387297, 3.551958], [5.452516, 6.475295, 4.26198], [7.490287, 4.731038, 4.526094], [6.091809, 6.024, 14.61775], [8.348412, 4.355794, 14.249777], [6.099241, 1.200699, 13.569116], [8.234493, 6.871054, 13.382298], [6.165038, 3.808842, 12.895724], [8.251155, 2.319736, 12.569113], [6.130487, 6.327977, 11.941904], [8.256216, 4.833197, 11.674005], [6.093754, 1.775455, 11.062813], [8.24368, 0.231101, 10.798132], [6.109596, 4.298244, 10.20164], [8.224179, 2.765654, 9.898513], [6.104539, 6.868019, 9.304622], [8.227574, 5.314683, 9.036088], [6.074131, 2.221469, 8.411633], [8.235322, 0.745901, 8.130637], [6.088665, 4.777034, 7.56079], [8.099995, 3.259804, 7.285676], [6.08213, 0.197892, 6.726917], [8.281351, 5.791815, 6.498165], [6.042376, 2.848611, 5.737841], [8.033214, 0.937368, 5.445284]]}}, {"cell": "clean (11-22) twin boundary", "k_mesh": [5, 5, 2], "energy_eV": -471251.61963105586, "stress_GPa": [[1.8758, 0.0, -0.0], [0.0, 1.0378, 0.0626], [-0.0, 0.0626, -0.0302]], "total_site_moment_bohr_magnetons": 0.0, "start_made_by": "relaxation in the learned potential PET-OMat", "start_angstrom": {"symbols": ["Ru", "Ru", "Ru", "Ru", "Ru", "Ru", "Ru", "Ru", "Ru", "Ru", "Ru", "Ru", "Ru", "Ru", "Ru", "Ru", "Ru", "Ru", "Ru", "Ru", "Ru", "Ru", "Ru", "Ru", "Ru", "Ru", "Ru", "Ru", "Ru", "Ru", "Ru", "Ru", "Ru", "Ru", "Ru", "Ru", "Ru", "Ru", "Ru", "Ru", "Ru", "Ru", "Ru", "Ru", "Ru", "Ru", "Ru", "Ru", "Ru", "Ru", "Ru", "Ru", "Ru", "Ru", "Ru", "Ru", "Ru", "Ru", "Ru", "Ru", "Ru", "Ru", "Ru", "Ru", "Ru", "Ru", "Ru", "Ru", "Ru", "Ru", "Ru", "Ru", "Ru", "Ru", "Ru", "Ru", "Ru", "Ru", "Ru", "Ru"], "cell": [[4.682946, 5.046903, -0.0], [-4.682946, 5.046903, -0.0], [0.0, -1.429956, 23.09771]], "positions": [[1.936356, 5.600171, 18.012226], [-1.932537, 3.076719, 18.012226], [-0.398132, -0.16113, 19.093845], [0.40195, 2.362321, 19.093845], [1.94678, 4.169196, 20.263036], [-1.942961, 1.645745, 20.263036], [-0.384989, 3.447389, 21.38852], [0.388808, 0.923937, 21.38852], [-2.73082, 2.715819, 22.542495], [2.734638, 5.239271, 22.542495], [-0.389347, 8.474634, 0.574299], [0.393165, 5.951182, 0.574299], [1.956483, 2.696162, 1.728274], [-1.952665, 5.219613, 1.728274], [-0.394693, 7.021257, 2.853759], [-4.284434, 4.497806, 2.853759], [-2.739604, 6.30468, 4.02295], [2.743423, 3.781229, 4.02295], [-0.405117, 5.590282, 5.104569], [0.408935, 8.113734, 5.104569], [-0.401537, 6.307587, 16.762403], [0.405355, 3.784136, 16.762403], [1.936608, 5.595296, 15.511534], [2.750156, 3.071845, 15.511534], [-0.398147, 4.881123, 14.43096], [0.401965, 2.357672, 14.43096], [1.9464, 4.161735, 13.259635], [-1.942581, 1.638284, 13.259635], [-0.386938, 3.440941, 12.138965], [0.390757, 5.964393, 12.138965], [1.954535, 2.702609, 10.977829], [2.73223, 5.22606, 10.977829], [-0.395073, 1.981815, 9.85716], [0.398891, 4.505266, 9.85716], [1.943326, 6.30933, 8.685835], [2.743438, 3.785878, 8.685835], [-0.404865, 5.595157, 7.605261], [0.408683, 3.071705, 7.605261], [1.939936, 4.882866, 6.354392], [-1.936118, 7.406317, 6.354392], [-2.74659, 5.600171, 18.012226], [2.750408, 3.076719, 18.012226], [-0.398132, 4.885773, 19.093845], [0.40195, 7.409224, 19.093845], [-2.736166, 4.169196, 20.263036], [-1.942961, 6.692647, 20.263036], [4.297956, 3.447389, 21.38852], [0.388808, 5.97084, 21.38852], [1.952126, 2.715819, 22.542495], [-1.948308, 5.239271, 22.542495], [-0.389347, 3.427731, 0.574299], [0.393165, 0.904279, 0.574299], [1.956483, 7.743064, 1.728274], [2.730281, 5.219613, 1.728274], [-0.394693, 1.974354, 2.853759], [0.398511, 4.497806, 2.853759], [1.943341, 6.30468, 4.02295], [-1.939523, 3.781229, 4.02295], [-0.405117, 0.54338, 5.104569], [0.408935, 3.066831, 5.104569], [-0.401537, 1.260684, 16.762403], [-4.277591, 3.784136, 16.762403], [-2.746338, 5.595296, 15.511534], [-1.93279, 3.071845, 15.511534], [-0.398147, -0.16578, 14.43096], [0.401965, 7.404574, 14.43096], [-2.736546, 4.161735, 13.259635], [-1.942581, 6.685187, 13.259635], [-0.386938, 8.487844, 12.138965], [0.390757, 0.91749, 12.138965], [-2.728411, 2.702609, 10.977829], [-1.950716, 5.22606, 10.977829], [-0.395073, 7.028718, 9.85716], [-4.284054, 4.505266, 9.85716], [-2.73962, 6.30933, 8.685835], [-1.939508, 3.785878, 8.685835], [-0.404865, 0.548254, 7.605261], [0.408683, 8.118608, 7.605261], [-2.743009, 4.882866, 6.354392], [-1.936118, 2.359414, 6.354392]]}, "relaxed_by_dft_angstrom": {"symbols": ["Ru", "Ru", "Ru", "Ru", "Ru", "Ru", "Ru", "Ru", "Ru", "Ru", "Ru", "Ru", "Ru", "Ru", "Ru", "Ru", "Ru", "Ru", "Ru", "Ru", "Ru", "Ru", "Ru", "Ru", "Ru", "Ru", "Ru", "Ru", "Ru", "Ru", "Ru", "Ru", "Ru", "Ru", "Ru", "Ru", "Ru", "Ru", "Ru", "Ru", "Ru", "Ru", "Ru", "Ru", "Ru", "Ru", "Ru", "Ru", "Ru", "Ru", "Ru", "Ru", "Ru", "Ru", "Ru", "Ru", "Ru", "Ru", "Ru", "Ru", "Ru", "Ru", "Ru", "Ru", "Ru", "Ru", "Ru", "Ru", "Ru", "Ru", "Ru", "Ru", "Ru", "Ru", "Ru", "Ru", "Ru", "Ru", "Ru", "Ru"], "cell": [[4.682946, 5.046903, 0.0], [-4.682946, 5.046903, 0.0], [0.0, -1.429956, 23.09771]], "positions": [[1.939258, 5.599033, 18.01309], [-1.93544, 3.075581, 18.01309], [-0.406529, -0.155664, 19.085657], [0.410347, 2.367787, 19.085657], [1.948109, 4.169616, 20.267463], [-1.94429, 1.646165, 20.267463], [-0.388038, 3.449269, 21.385978], [0.391856, 0.925818, 21.385978], [-2.73107, 2.711311, 22.546359], [2.734889, 5.234763, 22.546359], [-0.389597, 8.479142, 0.570435], [0.393416, 5.95569, 0.570435], [1.953435, 2.694281, 1.730817], [-1.949617, 5.217732, 1.730817], [-0.393364, 7.020837, 2.849332], [-4.285763, 4.497385, 2.849332], [-2.748002, 6.299214, 4.031138], [2.75182, 3.775763, 4.031138], [-0.402215, 5.59142, 5.103704], [0.406033, 8.114872, 5.103704], [-0.407131, 6.328487, 16.761617], [0.41095, 3.805036, 16.761617], [1.941139, 5.592477, 15.512982], [2.745625, 3.069026, 15.512982], [-0.407214, 4.881771, 14.439165], [0.411032, 2.35832, 14.439165], [1.949992, 4.158378, 13.253565], [-1.946174, 1.634926, 13.253565], [-0.389799, 3.446224, 12.144681], [0.393618, 5.969675, 12.144681], [1.951674, 2.697327, 10.972114], [2.735091, 5.220778, 10.972114], [-0.391481, 1.985172, 9.86323], [0.395299, 4.508624, 9.86323], [1.934259, 6.308682, 8.67763], [2.752505, 3.78523, 8.67763], [-0.400334, 5.597976, 7.603812], [0.404152, 3.074524, 7.603812], [1.934342, 4.861966, 6.355178], [-1.930523, 7.385417, 6.355178], [-2.743688, 5.599033, 18.01309], [2.747506, 3.075581, 18.01309], [-0.406529, 4.891239, 19.085657], [0.410347, 7.41469, 19.085657], [-2.734837, 4.169616, 20.267463], [-1.94429, 6.693068, 20.267463], [4.294908, 3.449269, 21.385978], [0.391856, 5.972721, 21.385978], [1.951876, 2.711311, 22.546359], [-1.948057, 5.234763, 22.546359], [-0.389597, 3.432239, 0.570435], [0.393416, 0.908787, 0.570435], [1.953435, 7.741184, 1.730817], [2.733329, 5.217732, 1.730817], [-0.393364, 1.973934, 2.849332], [0.397183, 4.497385, 2.849332], [1.934944, 6.299214, 4.031138], [-1.931126, 3.775763, 4.031138], [-0.402215, 0.544517, 5.103704], [0.406033, 3.067969, 5.103704], [-0.407131, 1.281584, 16.761617], [-4.271996, 3.805036, 16.761617], [-2.741807, 5.592477, 15.512982], [-1.937321, 3.069026, 15.512982], [-0.407214, -0.165132, 14.439165], [0.411032, 7.405223, 14.439165], [-2.732954, 4.158378, 13.253565], [-1.946174, 6.681829, 13.253565], [-0.389799, 8.493127, 12.144681], [0.393618, 0.922772, 12.144681], [-2.731272, 2.697327, 10.972114], [-1.947855, 5.220778, 10.972114], [-0.391481, 7.032075, 9.86323], [-4.287647, 4.508624, 9.86323], [-2.748687, 6.308682, 8.67763], [-1.930441, 3.78523, 8.67763], [-0.400334, 0.551073, 7.603812], [0.404152, 8.121427, 7.603812], [-2.748604, 4.861966, 6.355178], [-1.930523, 2.338514, 6.355178]]}}, {"cell": "(11-22) twin boundary with one K", "site": "in place of one Ru, 0.2 Å from site 3, with like sites only 2.65 Å apart, 12 neighbours at 2.71–2.88 Å and the next at 3.64", "energy_from_the_grain_eV": -0.758, "k_mesh": [5, 5, 2], "energy_eV": -466897.51388877514, "stress_GPa": [[-0.7545, -0.4923, 0.0129], [-0.4923, -1.8369, 0.0728], [0.0129, 0.0728, -2.668]], "total_site_moment_bohr_magnetons": 0.0, "start_made_by": "relaxation in the learned potential PET-OMat", "start_angstrom": {"symbols": ["Ru", "Ru", "Ru", "Ru", "Ru", "Ru", "Ru", "Ru", "Ru", "Ru", "Ru", "Ru", "Ru", "Ru", "Ru", "Ru", "Ru", "Ru", "Ru", "Ru", "Ru", "Ru", "Ru", "Ru", "Ru", "Ru", "Ru", "Ru", "Ru", "Ru", "Ru", "Ru", "Ru", "Ru", "Ru", "Ru", "Ru", "Ru", "Ru", "Ru", "Ru", "Ru", "Ru", "Ru", "Ru", "Ru", "Ru", "Ru", "Ru", "Ru", "Ru", "Ru", "Ru", "Ru", "Ru", "Ru", "Ru", "Ru", "Ru", "Ru", "Ru", "K", "Ru", "Ru", "Ru", "Ru", "Ru", "Ru", "Ru", "Ru", "Ru", "Ru", "Ru", "Ru", "Ru", "Ru", "Ru", "Ru", "Ru", "Ru"], "cell": [[4.682946, 5.046903, 0.0], [-4.682946, 5.046903, 0.0], [0.0, -1.429956, 23.09771]], "positions": [[1.95675, 5.616798, 18.027184], [-1.824363, 3.073923, 18.072692], [-0.43084, -0.121246, 19.180552], [0.422659, 2.359289, 19.112667], [1.946352, 4.181275, 20.303215], [-1.946267, 1.659898, 20.308031], [-0.386393, 3.454632, 21.426715], [0.398109, 0.936274, 21.432734], [-2.730039, 2.721356, 22.578209], [2.735645, 5.243763, 22.577987], [-0.389216, 8.484064, 0.599326], [0.396673, 5.961777, 0.596867], [1.954541, 2.700954, 1.751029], [-1.948137, 5.225756, 1.75083], [-0.392604, 7.026875, 2.864221], [-4.28441, 4.503551, 2.865795], [-2.747209, 6.305533, 4.041339], [2.753097, 3.782066, 4.041693], [-0.400108, 5.597206, 5.108815], [0.406266, 8.120295, 5.108408], [-0.495513, 6.156612, 16.765308], [0.427577, 3.784362, 16.765019], [1.960635, 5.608244, 15.508949], [2.669474, 3.056685, 15.493567], [-0.381313, 4.891323, 14.406067], [0.421385, 2.347878, 14.421863], [1.948293, 4.168116, 13.227897], [-1.949318, 1.646455, 13.222831], [-0.388428, 3.449669, 12.113426], [0.390674, 5.97574, 12.123078], [1.952417, 2.702603, 10.958477], [2.735656, 5.228257, 10.950885], [-0.390377, 1.99123, 9.845244], [0.398408, 4.512079, 9.846776], [1.934553, 6.314422, 8.668507], [2.752764, 3.790137, 8.667792], [-0.398739, 5.60214, 7.599552], [0.405466, 3.07873, 7.597406], [1.935912, 4.866808, 6.354345], [-1.929599, 7.389226, 6.355355], [-2.718444, 5.64191, 18.062986], [2.672998, 3.064868, 18.040851], [-0.38083, 4.902744, 19.128944], [0.411259, 7.369724, 19.201213], [-2.733384, 4.172534, 20.266454], [-1.934775, 6.706651, 20.306329], [4.296064, 3.464414, 21.432759], [0.388746, 5.980872, 21.417934], [1.952727, 2.717708, 22.569757], [-1.950311, 5.239485, 22.569229], [-0.388417, 3.439898, 0.597742], [0.395383, 0.915012, 0.597837], [1.953683, 7.748751, 1.750158], [2.733382, 5.224124, 1.750189], [-0.393282, 1.979877, 2.865513], [0.398748, 4.502313, 2.865355], [1.935651, 6.305295, 4.04193], [-1.930344, 3.782386, 4.04195], [-0.400487, 0.550263, 5.108316], [0.406216, 3.073422, 5.10861], [-0.376469, 1.323001, 16.767037], [-4.183904, 3.633316, 16.766337], [-2.717108, 5.63538, 15.471123], [-1.828205, 3.066678, 15.463902], [-0.431483, -0.133205, 14.35437], [0.411679, 7.35743, 14.333108], [-2.731415, 4.160035, 13.26393], [-1.936763, 6.692576, 13.223378], [-0.38873, 8.506921, 12.107515], [0.399814, 0.931335, 12.107973], [-2.730336, 2.70615, 10.949975], [-1.950232, 5.223552, 10.959474], [-0.391395, 7.035311, 9.844103], [-4.285972, 4.51231, 9.845658], [-2.747436, 6.313895, 8.667415], [-1.928833, 3.791484, 8.667451], [-0.399048, 0.555575, 7.598356], [0.404989, 8.125973, 7.59691], [-2.747378, 4.866843, 6.355512], [-1.929897, 2.342573, 6.355322]]}, "relaxed_by_dft_angstrom": {"symbols": ["Ru", "Ru", "Ru", "Ru", "Ru", "Ru", "Ru", "Ru", "Ru", "Ru", "Ru", "Ru", "Ru", "Ru", "Ru", "Ru", "Ru", "Ru", "Ru", "Ru", "Ru", "Ru", "Ru", "Ru", "Ru", "Ru", "Ru", "Ru", "Ru", "Ru", "Ru", "Ru", "Ru", "Ru", "Ru", "Ru", "Ru", "Ru", "Ru", "Ru", "Ru", "Ru", "Ru", "Ru", "Ru", "Ru", "Ru", "Ru", "Ru", "Ru", "Ru", "Ru", "Ru", "Ru", "Ru", "Ru", "Ru", "Ru", "Ru", "Ru", "Ru", "K", "Ru", "Ru", "Ru", "Ru", "Ru", "Ru", "Ru", "Ru", "Ru", "Ru", "Ru", "Ru", "Ru", "Ru", "Ru", "Ru", "Ru", "Ru"], "cell": [[4.682946, 5.046903, 0.0], [-4.682946, 5.046903, 0.0], [0.0, -1.429956, 23.09771]], "positions": [[1.966828, 5.61655, 18.012643], [-1.822069, 3.074857, 18.072621], [-0.429111, -0.12191, 19.185549], [0.42142, 2.348067, 19.103242], [1.946722, 4.177502, 20.295073], [-1.955048, 1.657838, 20.307244], [-0.390811, 3.451914, 21.425948], [0.400187, 0.932551, 21.432783], [-2.729276, 2.727275, 22.577508], [2.735369, 5.244093, 22.572746], [-0.389389, 8.484596, 0.602169], [0.39747, 5.962646, 0.600578], [1.952509, 2.703418, 1.748702], [-1.949342, 5.229217, 1.750062], [-0.391577, 7.029294, 2.864208], [-4.284654, 4.504973, 2.86603], [-2.747762, 6.303333, 4.03944], [2.751519, 3.7824, 4.041704], [-0.400446, 5.597754, 5.11231], [0.405514, 8.121386, 5.109171], [-0.480858, 6.157621, 16.766622], [0.42422, 3.794696, 16.76635], [1.969734, 5.608979, 15.522166], [2.668786, 3.057416, 15.491123], [-0.372448, 4.887716, 14.402681], [0.422275, 2.339198, 14.431534], [1.948993, 4.163635, 13.233389], [-1.955701, 1.643973, 13.221639], [-0.393068, 3.44718, 12.114283], [0.391524, 5.970132, 12.132193], [1.95219, 2.697758, 10.961314], [2.734551, 5.230605, 10.954355], [-0.392454, 1.993181, 9.843408], [0.400316, 4.514535, 9.845423], [1.934275, 6.310889, 8.670786], [2.753939, 3.7921, 8.669049], [-0.399999, 5.602267, 7.599945], [0.404142, 3.079584, 7.597327], [1.936445, 4.868372, 6.355128], [-1.931445, 7.392507, 6.35599], [-2.711989, 5.63846, 18.056348], [2.668665, 3.06525, 18.042974], [-0.372683, 4.8985, 19.132426], [0.401254, 7.365302, 19.203225], [-2.734146, 4.167312, 20.263824], [-1.933799, 6.70456, 20.302384], [4.299357, 3.466807, 21.429835], [0.388525, 5.975113, 21.407659], [1.951215, 2.712889, 22.56742], [-1.951053, 5.244317, 22.570652], [-0.390562, 3.441009, 0.600155], [0.395821, 0.909483, 0.594921], [1.953831, 7.74607, 1.746305], [2.734521, 5.226451, 1.750282], [-0.391625, 1.982082, 2.864402], [0.39745, 4.503157, 2.866352], [1.934989, 6.307632, 4.042451], [-1.929152, 3.784644, 4.043464], [-0.401805, 0.552174, 5.108489], [0.407425, 3.073719, 5.108276], [-0.364913, 1.329982, 16.767628], [-4.215044, 3.645507, 16.767907], [-2.710793, 5.630963, 15.47671], [-1.823721, 3.066903, 15.461195], [-0.429072, -0.131519, 14.349848], [0.402419, 7.356549, 14.334138], [-2.732127, 4.154655, 13.266089], [-1.934396, 6.691645, 13.226964], [-0.385342, 8.509093, 12.109791], [0.401547, 0.928085, 12.10693], [-2.729836, 2.714075, 10.949896], [-1.950496, 5.231196, 10.957846], [-0.392105, 7.037444, 9.8423], [-4.285728, 4.509257, 9.848992], [-2.748916, 6.315696, 8.668614], [-1.931333, 3.793182, 8.66812], [-0.399563, 0.555798, 7.596379], [0.405377, 8.126443, 7.599283], [-2.747493, 4.868235, 6.356298], [-1.931282, 2.345924, 6.352349]]}}, {"cell": "(11-22) twin boundary with one K", "site": "in place of one Ru, 0.2 Å from site 1, with like sites only 2.50 Å apart, 11 neighbours at 2.52–2.89 Å and the next at 3.50", "energy_from_the_grain_eV": -0.739, "k_mesh": [5, 5, 2], "energy_eV": -466897.4888289395, "stress_GPa": [[-0.5328, -0.0622, -0.2662], [-0.0622, -1.4672, 0.4625], [-0.2662, 0.4625, -2.8476]], "total_site_moment_bohr_magnetons": 0.0, "start_made_by": "relaxation in the learned potential PET-OMat", "start_angstrom": {"symbols": ["Ru", "Ru", "Ru", "Ru", "Ru", "Ru", "Ru", "Ru", "Ru", "Ru", "Ru", "Ru", "Ru", "Ru", "Ru", "Ru", "Ru", "Ru", "Ru", "Ru", "Ru", "Ru", "Ru", "Ru", "Ru", "Ru", "Ru", "Ru", "Ru", "Ru", "Ru", "Ru", "Ru", "Ru", "Ru", "Ru", "Ru", "Ru", "Ru", "Ru", "Ru", "Ru", "Ru", "Ru", "Ru", "Ru", "Ru", "Ru", "Ru", "Ru", "Ru", "Ru", "Ru", "Ru", "Ru", "Ru", "Ru", "Ru", "Ru", "Ru", "Ru", "Ru", "Ru", "Ru", "Ru", "Ru", "Ru", "Ru", "Ru", "Ru", "Ru", "Ru", "Ru", "Ru", "Ru", "Ru", "K", "Ru", "Ru", "Ru"], "cell": [[4.682946, 5.046903, 0.0], [-4.682946, 5.046903, 0.0], [0.0, -1.429956, 23.09771]], "positions": [[1.94166, 5.604028, 18.024205], [-1.931438, 3.080952, 18.02337], [-0.404465, -0.149465, 19.091006], [0.412361, 2.373435, 19.09005], [1.947013, 4.177555, 20.267096], [-1.943875, 1.654788, 20.266588], [-0.390971, 3.46034, 21.380454], [0.389153, 0.935506, 21.380319], [-2.734275, 2.721517, 22.534616], [2.731165, 5.245011, 22.536119], [-0.39732, 8.49014, 0.55112], [0.386182, 5.968117, 0.560292], [1.94403, 2.712097, 1.711861], [-1.956124, 5.234197, 1.711885], [-0.3984, 7.038579, 2.837637], [-4.290329, 4.503556, 2.802011], [-2.759752, 6.312935, 4.018955], [2.720875, 3.776507, 4.010322], [-0.415372, 5.617695, 5.080837], [0.403803, 8.160299, 5.109029], [-0.400357, 6.328215, 16.778928], [0.417132, 3.803112, 16.777923], [1.952751, 5.582214, 15.534494], [2.754562, 3.060671, 15.534439], [-0.39664, 4.873121, 14.465933], [0.422993, 2.351183, 14.469253], [1.965858, 4.148646, 13.282803], [-1.932593, 1.621737, 13.287485], [-0.368115, 3.430106, 12.175497], [0.407811, 5.956221, 12.182014], [1.963241, 2.676132, 11.013575], [2.76223, 5.213174, 10.983068], [-0.381747, 2.021811, 9.954491], [0.408497, 4.507398, 9.91647], [1.902731, 6.297284, 8.740287], [2.723773, 3.726614, 8.751286], [-0.406207, 5.592573, 7.630359], [0.405738, 3.173359, 7.600534], [1.853492, 4.889068, 6.275579], [-1.9313, 7.415195, 6.40023], [-2.74128, 5.60431, 18.024063], [2.751904, 3.081025, 18.023801], [-0.404704, 4.897145, 19.091661], [0.411868, 7.419461, 19.089908], [-2.736768, 4.17773, 20.266883], [-1.944679, 6.700999, 20.267341], [4.29183, 3.45809, 21.379496], [0.390596, 5.982134, 21.380978], [1.945439, 2.721894, 22.536724], [-1.952964, 5.245288, 22.535609], [-0.396846, 3.44733, 0.553551], [0.388081, 0.921868, 0.549739], [1.943273, 7.760011, 1.70788], [2.722368, 5.227576, 1.708641], [-0.393578, 1.985084, 2.813855], [0.386279, 4.510939, 2.82927], [1.922058, 6.308527, 4.007719], [-1.93691, 3.787526, 3.984716], [-0.408828, 0.551779, 4.955379], [0.364178, 3.072827, 5.107498], [-0.400098, 1.280523, 16.780457], [-4.26497, 3.804026, 16.779091], [-2.72904, 5.584626, 15.533008], [-1.926961, 3.059892, 15.532316], [-0.396528, -0.173112, 14.46632], [0.422909, 7.394707, 14.469376], [-2.720078, 4.146562, 13.287798], [-1.931842, 6.671781, 13.278198], [-0.377072, 8.477612, 12.192094], [0.406633, 0.901935, 12.190235], [-2.711408, 2.677303, 11.012159], [-1.930237, 5.196719, 11.021717], [-0.386779, 7.022474, 9.888224], [-4.266423, 4.451944, 9.947622], [-2.658369, 6.316575, 8.764815], [-1.927508, 3.766342, 8.687359], [-0.295447, 0.534027, 7.486287], [0.458669, 8.02571, 7.644471], [-2.624937, 4.870334, 6.264163], [-2.002702, 2.366996, 6.280715]]}, "relaxed_by_dft_angstrom": {"symbols": ["Ru", "Ru", "Ru", "Ru", "Ru", "Ru", "Ru", "Ru", "Ru", "Ru", "Ru", "Ru", "Ru", "Ru", "Ru", "Ru", "Ru", "Ru", "Ru", "Ru", "Ru", "Ru", "Ru", "Ru", "Ru", "Ru", "Ru", "Ru", "Ru", "Ru", "Ru", "Ru", "Ru", "Ru", "Ru", "Ru", "Ru", "Ru", "Ru", "Ru", "Ru", "Ru", "Ru", "Ru", "Ru", "Ru", "Ru", "Ru", "Ru", "Ru", "Ru", "Ru", "Ru", "Ru", "Ru", "Ru", "Ru", "Ru", "Ru", "Ru", "Ru", "Ru", "Ru", "Ru", "Ru", "Ru", "Ru", "Ru", "Ru", "Ru", "Ru", "Ru", "Ru", "Ru", "Ru", "Ru", "K", "Ru", "Ru", "Ru"], "cell": [[4.682946, 5.046903, 0.0], [-4.682946, 5.046903, 0.0], [0.0, -1.429956, 23.09771]], "positions": [[1.943747, 5.600885, 18.022123], [-1.932027, 3.078748, 18.025121], [-0.405562, -0.153037, 19.090958], [0.413789, 2.372038, 19.090558], [1.95025, 4.174504, 20.267856], [-1.945619, 1.652142, 20.266388], [-0.388313, 3.457287, 21.378789], [0.391375, 0.933091, 21.381443], [-2.733878, 2.72075, 22.535508], [2.733588, 5.243008, 22.536827], [-0.392322, 8.488619, 0.550858], [0.388006, 5.96692, 0.560825], [1.947115, 2.711153, 1.713363], [-1.952124, 5.231936, 1.708574], [-0.401892, 7.041854, 2.83619], [-4.288269, 4.503509, 2.807459], [-2.745148, 6.322696, 4.019543], [2.719456, 3.775663, 4.00637], [-0.416074, 5.615747, 5.080754], [0.405584, 8.142276, 5.113899], [-0.400965, 6.326149, 16.77822], [0.415184, 3.801667, 16.779363], [1.949816, 5.584182, 15.534726], [2.755726, 3.061946, 15.532991], [-0.397072, 4.870908, 14.470831], [0.419022, 2.353922, 14.470193], [1.961079, 4.14781, 13.28727], [-1.93333, 1.619623, 13.289528], [-0.367119, 3.435709, 12.162878], [0.4081, 5.959966, 12.181872], [1.959731, 2.676915, 11.016451], [2.75684, 5.223294, 10.983383], [-0.387168, 2.01741, 9.955392], [0.407595, 4.506907, 9.907898], [1.904511, 6.298483, 8.7457], [2.719758, 3.724591, 8.753903], [-0.409955, 5.594067, 7.61985], [0.401237, 3.181365, 7.59492], [1.866264, 4.894321, 6.275333], [-1.933962, 7.413903, 6.394154], [-2.74114, 5.5999, 18.022713], [2.749699, 3.076894, 18.02219], [-0.405756, 4.893704, 19.094237], [0.413137, 7.414884, 19.089162], [-2.735088, 4.176476, 20.268776], [-1.945324, 6.69711, 20.267129], [4.294382, 3.453819, 21.378856], [0.392594, 5.979281, 21.382576], [1.944936, 2.720518, 22.537364], [-1.94929, 5.244117, 22.534967], [-0.392741, 3.440532, 0.548921], [0.390656, 0.921358, 0.554155], [1.946147, 7.761951, 1.710371], [2.725991, 5.221734, 1.710816], [-0.391801, 1.981293, 2.821472], [0.390618, 4.510355, 2.829625], [1.926404, 6.314965, 4.006952], [-1.937334, 3.78467, 3.976038], [-0.407136, 0.539623, 4.956063], [0.366502, 3.078348, 5.11452], [-0.400559, 1.279118, 16.779974], [-4.266633, 3.800552, 16.781289], [-2.732938, 5.586976, 15.532788], [-1.928744, 3.065017, 15.531756], [-0.398733, -0.163329, 14.464639], [0.419077, 7.398121, 14.472863], [-2.724463, 4.150803, 13.288031], [-1.932025, 6.67921, 13.277462], [-0.381081, 8.476517, 12.193661], [0.401086, 0.899213, 12.190765], [-2.711499, 2.676711, 11.013317], [-1.937158, 5.195817, 11.023074], [-0.397579, 7.031548, 9.885589], [-4.269099, 4.454631, 9.945812], [-2.651932, 6.326663, 8.782701], [-1.940885, 3.777242, 8.679618], [-0.293092, 0.535282, 7.476681], [0.460741, 8.019198, 7.64861], [-2.62916, 4.864414, 6.247169], [-1.990854, 2.385978, 6.292589]]}}, {"cell": "(11-22) twin boundary with one K", "site": "in place of one Ru, 0.1 Å from site 2, with like sites only 2.65 Å apart, 12 neighbours at 2.72–2.89 Å and the next at 3.66", "energy_from_the_grain_eV": -0.204, "k_mesh": [5, 5, 2], "energy_eV": -466896.94869984407, "stress_GPa": [[-0.666, -0.0231, -0.2222], [-0.0231, -1.8462, 0.1867], [-0.2222, 0.1867, -2.9698]], "total_site_moment_bohr_magnetons": 0.0, "start_made_by": "relaxation in the learned potential PET-OMat", "start_angstrom": {"symbols": ["Ru", "Ru", "Ru", "Ru", "Ru", "Ru", "Ru", "Ru", "Ru", "Ru", "Ru", "Ru", "Ru", "Ru", "Ru", "Ru", "Ru", "Ru", "Ru", "Ru", "Ru", "Ru", "Ru", "Ru", "Ru", "Ru", "Ru", "Ru", "Ru", "Ru", "Ru", "Ru", "Ru", "Ru", "Ru", "Ru", "Ru", "Ru", "Ru", "Ru", "Ru", "Ru", "Ru", "Ru", "Ru", "Ru", "Ru", "Ru", "Ru", "Ru", "Ru", "Ru", "Ru", "Ru", "Ru", "Ru", "Ru", "Ru", "Ru", "Ru", "Ru", "Ru", "Ru", "Ru", "K", "Ru", "Ru", "Ru", "Ru", "Ru", "Ru", "Ru", "Ru", "Ru", "Ru", "Ru", "Ru", "Ru", "Ru", "Ru"], "cell": [[4.682946, 5.046903, 0.0], [-4.682946, 5.046903, 0.0], [0.0, -1.429956, 23.09771]], "positions": [[1.971432, 5.598072, 18.032901], [-1.926224, 3.094002, 18.045683], [-0.392839, -0.153549, 19.132782], [0.419307, 2.375131, 19.133774], [1.960979, 4.173745, 20.293102], [-1.931258, 1.657754, 20.295568], [-0.375033, 3.454292, 21.413875], [0.404318, 0.929482, 21.416794], [-2.719626, 2.715987, 22.566703], [2.747846, 5.239393, 22.564995], [-0.37879, 8.484166, 0.586857], [0.404357, 5.959867, 0.587485], [1.962336, 2.700106, 1.741155], [-1.94013, 5.223024, 1.741343], [-0.385998, 7.025978, 2.854735], [-4.276731, 4.502187, 2.853853], [-2.741615, 6.305063, 4.031122], [2.758399, 3.781581, 4.030372], [-0.394728, 5.597719, 5.097187], [0.412101, 8.120421, 5.096465], [-0.421003, 6.319179, 16.750665], [0.399645, 3.800086, 16.801383], [1.835269, 5.611185, 15.568865], [2.646797, 2.949758, 15.562547], [-0.421879, 4.878375, 14.42575], [0.431497, 2.44148, 14.414358], [1.893821, 4.140747, 13.207171], [-2.006415, 1.680927, 13.181575], [-0.403439, 3.440453, 12.135865], [0.381493, 5.966309, 12.112927], [1.955982, 2.710548, 10.937557], [2.735571, 5.221556, 10.968357], [-0.397537, 1.994238, 9.820288], [0.394321, 4.513287, 9.837697], [1.936908, 6.314066, 8.655836], [2.75347, 3.793007, 8.651933], [-0.398421, 5.602589, 7.588167], [0.406221, 3.081745, 7.583545], [1.938648, 4.86804, 6.342217], [-1.925763, 7.38955, 6.345494], [-2.742288, 5.618338, 18.063906], [2.790982, 3.08777, 18.033949], [-0.390354, 4.889146, 19.132457], [0.422042, 7.411104, 19.123451], [-2.720331, 4.177595, 20.297282], [-1.926422, 6.699625, 20.297957], [4.308342, 3.450519, 21.42062], [0.407038, 5.97468, 21.415957], [1.963415, 2.717525, 22.566841], [-1.936696, 5.241998, 22.567805], [-0.379895, 3.436753, 0.588], [0.405228, 0.913584, 0.588062], [1.962715, 7.746226, 1.740993], [2.743265, 5.222806, 1.741807], [-0.385392, 1.979451, 2.854112], [0.405906, 4.50318, 2.85371], [1.941685, 6.305101, 4.030099], [-1.923868, 3.781729, 4.031097], [-0.395192, 0.550231, 5.094937], [0.41082, 3.073685, 5.096908], [-0.376129, 1.319216, 16.922213], [-4.213141, 3.741591, 16.902285], [-2.649955, 5.543287, 15.584479], [-1.939921, 3.022611, 15.487409], [-0.412916, -0.15308, 14.527439], [0.399331, 7.324207, 14.448197], [-2.684902, 4.151949, 13.195211], [-1.969394, 6.674628, 13.248635], [-0.402632, 8.456203, 12.055083], [0.40302, 0.965859, 12.050085], [-2.741477, 2.707743, 10.932302], [-1.949049, 5.230463, 10.933576], [-0.388082, 7.041297, 9.84063], [-4.28919, 4.520671, 9.823892], [-2.749209, 6.315827, 8.650112], [-1.929029, 3.790243, 8.660738], [-0.399374, 0.555271, 7.583883], [0.406118, 8.124354, 7.583212], [-2.743858, 4.866653, 6.34368], [-1.927608, 2.342557, 6.341599]]}, "relaxed_by_dft_angstrom": {"symbols": ["Ru", "Ru", "Ru", "Ru", "Ru", "Ru", "Ru", "Ru", "Ru", "Ru", "Ru", "Ru", "Ru", "Ru", "Ru", "Ru", "Ru", "Ru", "Ru", "Ru", "Ru", "Ru", "Ru", "Ru", "Ru", "Ru", "Ru", "Ru", "Ru", "Ru", "Ru", "Ru", "Ru", "Ru", "Ru", "Ru", "Ru", "Ru", "Ru", "Ru", "Ru", "Ru", "Ru", "Ru", "Ru", "Ru", "Ru", "Ru", "Ru", "Ru", "Ru", "Ru", "Ru", "Ru", "Ru", "Ru", "Ru", "Ru", "Ru", "Ru", "Ru", "Ru", "Ru", "Ru", "K", "Ru", "Ru", "Ru", "Ru", "Ru", "Ru", "Ru", "Ru", "Ru", "Ru", "Ru", "Ru", "Ru", "Ru", "Ru"], "cell": [[4.682946, 5.046903, 0.0], [-4.682946, 5.046903, 0.0], [0.0, -1.429956, 23.09771]], "positions": [[1.980181, 5.597737, 18.029808], [-1.924937, 3.093496, 18.043259], [-0.392554, -0.161214, 19.128529], [0.418617, 2.373242, 19.129617], [1.959413, 4.17136, 20.291667], [-1.933219, 1.654321, 20.298544], [-0.375897, 3.454961, 21.41119], [0.405634, 0.929109, 21.413777], [-2.720255, 2.715922, 22.565116], [2.7481, 5.241757, 22.5642], [-0.378074, 8.483822, 0.583881], [0.404412, 5.962389, 0.587486], [1.961508, 2.701979, 1.741552], [-1.939975, 5.224473, 1.741375], [-0.38396, 7.028763, 2.856337], [-4.277856, 4.504555, 2.853194], [-2.741983, 6.306535, 4.032342], [2.76, 3.781415, 4.027566], [-0.393432, 5.60006, 5.097909], [0.413083, 8.123879, 5.097726], [-0.416839, 6.316714, 16.759951], [0.402783, 3.793599, 16.795393], [1.827504, 5.628912, 15.571452], [2.645669, 2.942692, 15.555858], [-0.420473, 4.872924, 14.423373], [0.43315, 2.437539, 14.40527], [1.897565, 4.140632, 13.211036], [-2.003234, 1.685478, 13.184404], [-0.399717, 3.431126, 12.136173], [0.38162, 5.965966, 12.113633], [1.95457, 2.718313, 10.938815], [2.738808, 5.21508, 10.977147], [-0.401649, 1.995057, 9.819108], [0.395009, 4.512843, 9.836234], [1.935568, 6.317538, 8.655622], [2.751641, 3.798747, 8.650569], [-0.404507, 5.603924, 7.58873], [0.406087, 3.08347, 7.582673], [1.938615, 4.870054, 6.341904], [-1.926803, 7.390845, 6.345828], [-2.742008, 5.614854, 18.063598], [2.781472, 3.081092, 18.038867], [-0.389488, 4.887675, 19.135494], [0.422593, 7.410747, 19.119152], [-2.718652, 4.171968, 20.296514], [-1.923772, 6.69484, 20.296458], [4.307403, 3.456466, 21.421403], [0.408371, 5.973633, 21.414857], [1.964793, 2.719565, 22.566098], [-1.937291, 5.244065, 22.568204], [-0.378922, 3.438733, 0.588571], [0.405899, 0.913369, 0.587303], [1.962603, 7.748297, 1.741209], [2.743213, 5.222805, 1.742281], [-0.383476, 1.981911, 2.852908], [0.405069, 4.505639, 2.853824], [1.94156, 6.305529, 4.03116], [-1.922421, 3.783891, 4.030665], [-0.398004, 0.550999, 5.093886], [0.40994, 3.075195, 5.099015], [-0.366, 1.313442, 16.921302], [-4.22306, 3.739951, 16.893196], [-2.654449, 5.544869, 15.587038], [-1.936449, 3.028703, 15.499728], [-0.411744, -0.148361, 14.52784], [0.390115, 7.330185, 14.448857], [-2.693035, 4.150605, 13.191742], [-1.969148, 6.670899, 13.251647], [-0.394638, 8.45587, 12.053767], [0.402443, 0.963406, 12.049774], [-2.738475, 2.708779, 10.93154], [-1.951579, 5.234324, 10.938437], [-0.385718, 7.032773, 9.84941], [-4.291313, 4.524427, 9.822886], [-2.749066, 6.312981, 8.648875], [-1.926231, 3.77915, 8.66404], [-0.397359, 0.550583, 7.584486], [0.402095, 8.12473, 7.581117], [-2.743965, 4.869589, 6.345704], [-1.928592, 2.345946, 6.342458]]}}, {"cell": "clean Σ7(0001) twist boundary", "k_mesh": [5, 5, 1], "energy_eV": -494812.4085025816, "stress_GPa": [[0.6578, 0.0154, 0.0758], [0.0154, 0.58, 0.4806], [0.0758, 0.4806, -0.583]], "total_site_moment_bohr_magnetons": 0.0, "start_made_by": "relaxation in the learned potential PET-OMat", "start_angstrom": {"symbols": ["Ru", "Ru", "Ru", "Ru", "Ru", "Ru", "Ru", "Ru", "Ru", "Ru", "Ru", "Ru", "Ru", "Ru", "Ru", "Ru", "Ru", "Ru", "Ru", "Ru", "Ru", "Ru", "Ru", "Ru", "Ru", "Ru", "Ru", "Ru", "Ru", "Ru", "Ru", "Ru", "Ru", "Ru", "Ru", "Ru", "Ru", "Ru", "Ru", "Ru", "Ru", "Ru", "Ru", "Ru", "Ru", "Ru", "Ru", "Ru", "Ru", "Ru", "Ru", "Ru", "Ru", "Ru", "Ru", "Ru", "Ru", "Ru", "Ru", "Ru", "Ru", "Ru", "Ru", "Ru", "Ru", "Ru", "Ru", "Ru", "Ru", "Ru", "Ru", "Ru", "Ru", "Ru", "Ru", "Ru", "Ru", "Ru", "Ru", "Ru", "Ru", "Ru", "Ru", "Ru"], "cell": [[6.75925, 2.341473, 0.0], [1.35185, 7.024419, 0.0], [0.225308, 2.809767, 25.827049]], "positions": [[0.902868, 3.211576, 22.634739], [6.273424, 4.771866, 20.570507], [2.272997, 5.568204, 22.641307], [0.995891, 4.755861, 20.528429], [3.634771, 7.895809, 22.659712], [2.262351, 7.191777, 20.583], [4.953037, 10.230827, 22.644286], [3.587868, 9.466134, 20.482817], [4.951775, 5.563034, 22.679891], [3.578474, 4.743721, 20.551294], [6.321469, 7.865378, 22.657082], [4.992962, 7.099325, 20.512741], [7.659033, 10.244788, 22.645814], [6.302421, 9.418321, 20.603267], [0.686711, 0.401295, 1.081702], [7.665914, 11.79725, 24.779835], [2.037118, 2.747386, 1.080806], [0.915997, 4.772589, 24.774962], [3.38613, 5.085299, 1.077103], [2.259016, 7.119687, 24.779676], [4.741876, 7.427949, 1.081066], [3.609691, 9.457248, 24.762253], [4.742724, 2.742212, 1.099537], [3.611227, 4.769961, 24.778631], [6.094287, 5.078427, 1.082655], [4.96678, 7.113478, 24.78574], [7.437415, 7.425723, 1.085965], [6.316775, 9.451075, 24.780367], [2.073836, 7.429092, 5.292091], [7.447708, 8.988986, 3.225661], [2.058842, 2.777042, 5.256673], [0.695641, 1.953935, 3.215358], [3.355308, 5.101786, 5.345286], [2.030174, 4.332796, 3.208727], [4.771797, 7.448068, 5.310386], [3.399852, 6.637977, 3.18046], [4.764372, 2.740607, 5.386003], [3.401707, 1.964692, 3.215275], [6.095573, 5.000514, 5.281654], [4.718445, 4.304192, 3.206577], [7.356886, 7.44464, 5.325313], [6.078654, 6.628881, 3.219114], [1.527866, 5.028132, 16.110754], [6.664718, 7.181141, 18.223745], [4.035603, 4.066397, 16.116173], [2.498455, 3.848061, 18.25843], [7.931295, 10.066205, 16.132493], [6.378504, 9.893301, 18.171444], [3.668701, 6.715937, 16.137154], [2.118374, 6.446765, 18.192878], [6.184978, 5.710265, 16.138042], [4.672639, 5.524188, 18.300774], [3.288831, 9.412189, 16.096887], [0.430285, 2.116533, 18.216664], [5.777623, 8.407314, 16.131516], [4.251338, 8.155354, 18.227038], [1.547048, 5.052375, 11.862162], [6.749485, 7.171768, 13.999498], [4.0543, 4.053639, 11.860983], [2.508498, 3.827598, 13.985798], [7.913766, 10.072383, 11.869683], [6.371462, 9.851587, 13.999765], [3.662779, 6.722991, 11.852136], [2.12053, 6.497933, 13.99763], [6.176185, 5.726581, 11.863688], [4.634583, 5.501326, 14.008517], [1.924368, 2.37216, 11.861516], [0.383234, 2.151433, 13.992624], [5.788143, 8.395804, 11.874574], [4.242523, 8.169536, 14.001038], [1.635983, 5.043784, 7.643166], [6.769664, 7.19568, 9.746989], [4.04586, 4.058929, 7.639888], [2.518893, 3.815795, 9.731402], [7.87046, 10.105978, 7.635613], [5.010824, 2.811502, 9.765272], [3.630803, 6.701983, 7.554616], [2.112703, 6.516207, 9.725546], [6.170389, 5.782035, 7.66414], [4.627182, 5.50647, 9.725727], [1.912656, 2.330351, 7.690208], [0.361871, 2.15711, 9.729363], [5.796156, 8.373907, 7.608014], [4.259148, 8.157594, 9.742872]]}, "relaxed_by_dft_angstrom": {"symbols": ["Ru", "Ru", "Ru", "Ru", "Ru", "Ru", "Ru", "Ru", "Ru", "Ru", "Ru", "Ru", "Ru", "Ru", "Ru", "Ru", "Ru", "Ru", "Ru", "Ru", "Ru", "Ru", "Ru", "Ru", "Ru", "Ru", "Ru", "Ru", "Ru", "Ru", "Ru", "Ru", "Ru", "Ru", "Ru", "Ru", "Ru", "Ru", "Ru", "Ru", "Ru", "Ru", "Ru", "Ru", "Ru", "Ru", "Ru", "Ru", "Ru", "Ru", "Ru", "Ru", "Ru", "Ru", "Ru", "Ru", "Ru", "Ru", "Ru", "Ru", "Ru", "Ru", "Ru", "Ru", "Ru", "Ru", "Ru", "Ru", "Ru", "Ru", "Ru", "Ru", "Ru", "Ru", "Ru", "Ru", "Ru", "Ru", "Ru", "Ru", "Ru", "Ru", "Ru", "Ru"], "cell": [[6.75925, 2.341473, 0.0], [1.35185, 7.024419, 0.0], [0.225308, 2.809767, 25.827049]], "positions": [[0.908792, 3.205476, 22.630252], [6.289533, 4.764894, 20.567296], [2.272858, 5.557547, 22.635755], [0.986373, 4.737231, 20.539075], [3.629604, 7.889319, 22.662644], [2.272736, 7.161603, 20.574546], [4.957556, 10.221301, 22.638516], [3.597254, 9.46409, 20.501941], [4.958827, 5.553173, 22.67764], [3.583399, 4.739599, 20.54551], [6.322589, 7.866634, 22.65319], [4.987436, 7.086538, 20.51908], [7.662405, 10.235023, 22.640287], [6.300674, 9.409823, 20.586335], [0.688528, 0.401273, 1.095444], [7.66629, 11.79822, 24.766783], [2.039298, 2.750667, 1.087625], [0.918363, 4.769259, 24.771678], [3.388663, 5.08893, 1.098839], [2.262864, 7.117142, 24.771539], [4.740085, 7.43395, 1.097937], [3.609862, 9.453592, 24.751876], [4.745325, 2.746498, 1.110454], [3.615456, 4.765013, 24.762643], [6.093595, 5.081548, 1.091955], [4.967098, 7.110065, 24.763826], [7.437149, 7.429977, 1.088748], [6.317033, 9.448626, 24.774463], [2.062757, 7.436791, 5.297872], [7.445714, 8.995305, 3.231039], [2.064392, 2.788939, 5.275507], [0.695929, 1.963811, 3.220875], [3.366294, 5.114991, 5.339251], [2.032436, 4.332841, 3.21257], [4.76922, 7.453279, 5.315918], [3.395908, 6.647746, 3.182224], [4.759841, 2.743291, 5.36512], [3.399234, 1.97564, 3.221279], [6.088373, 5.031912, 5.288662], [4.727035, 4.310366, 3.203161], [7.369325, 7.462649, 5.316503], [6.082201, 6.64078, 3.224191], [1.530126, 5.043136, 16.115482], [6.673588, 7.184978, 18.225622], [4.039669, 4.070057, 16.118487], [2.489797, 3.851593, 18.252466], [7.925754, 10.073951, 16.134712], [6.375124, 9.906801, 18.189666], [3.66809, 6.725406, 16.140739], [2.125283, 6.468551, 18.201953], [6.18271, 5.722132, 16.143165], [4.661313, 5.544233, 18.273199], [3.285354, 9.416169, 16.100107], [0.416734, 2.141605, 18.21412], [5.780229, 8.416187, 16.133762], [4.257736, 8.169572, 18.232619], [1.549224, 5.049625, 11.85374], [6.744457, 7.173854, 14.006943], [4.054473, 4.050647, 11.844917], [2.507241, 3.82872, 14.003605], [7.910844, 10.067573, 11.860994], [6.368734, 9.854477, 14.011397], [3.661501, 6.720672, 11.840802], [2.120823, 6.497823, 14.005657], [6.172593, 5.725614, 11.855891], [4.633011, 5.502563, 14.019895], [1.923936, 2.368489, 11.849815], [0.383732, 2.155296, 13.99988], [5.786143, 8.393932, 11.855855], [4.23963, 8.171379, 14.016644], [1.622238, 5.03875, 7.640122], [6.764555, 7.179211, 9.741753], [4.036976, 4.044691, 7.632622], [2.513121, 3.805672, 9.728886], [7.878681, 10.081303, 7.640669], [5.010843, 2.807336, 9.762901], [3.637635, 6.68282, 7.584277], [2.112224, 6.502581, 9.719521], [6.159208, 5.759993, 7.656279], [4.624528, 5.495915, 9.721134], [1.912095, 2.314523, 7.671173], [0.364678, 2.149043, 9.725783], [5.803502, 8.370088, 7.613211], [4.252063, 8.153317, 9.739669]]}}, {"cell": "Σ7(0001) twist boundary with one K", "site": "in place of one Ru, with the grains slid, 1 neighbour at 2.38 Å and the next at 2.84", "energy_from_the_grain_eV": -2.094, "k_mesh": [5, 5, 1], "energy_eV": -490459.6473833769, "stress_GPa": [[-1.9315, 0.0162, 0.0066], [0.0162, -2.0056, -0.3193], [0.0066, -0.3193, -3.0194]], "total_site_moment_bohr_magnetons": 0.0, "start_made_by": "relaxation in the learned potential PET-OMat", "start_angstrom": {"symbols": ["Ru", "Ru", "Ru", "Ru", "Ru", "Ru", "Ru", "Ru", "Ru", "Ru", "Ru", "Ru", "Ru", "Ru", "Ru", "Ru", "Ru", "Ru", "Ru", "Ru", "Ru", "Ru", "Ru", "Ru", "Ru", "Ru", "Ru", "Ru", "Ru", "Ru", "Ru", "Ru", "Ru", "Ru", "Ru", "Ru", "Ru", "Ru", "Ru", "Ru", "Ru", "Ru", "Ru", "Ru", "Ru", "Ru", "Ru", "Ru", "Ru", "Ru", "Ru", "K", "Ru", "Ru", "Ru", "Ru", "Ru", "Ru", "Ru", "Ru", "Ru", "Ru", "Ru", "Ru", "Ru", "Ru", "Ru", "Ru", "Ru", "Ru", "Ru", "Ru", "Ru", "Ru", "Ru", "Ru", "Ru", "Ru", "Ru", "Ru", "Ru", "Ru", "Ru", "Ru"], "cell": [[6.75925, 2.341473, 0.0], [1.35185, 7.024419, 0.0], [0.225308, 2.809767, 25.827049]], "positions": [[1.430201, 3.534907, 22.66947], [6.818493, 5.196611, 20.531066], [2.721593, 5.908891, 22.70589], [1.403635, 5.078574, 20.559473], [4.089063, 8.243971, 22.680239], [2.719914, 7.384501, 20.51865], [5.484657, 10.530519, 22.705142], [4.201863, 9.782954, 20.545364], [5.510301, 5.926444, 22.709636], [4.121519, 5.11713, 20.81335], [6.822903, 8.247614, 22.661108], [5.440202, 7.464346, 20.56602], [8.193341, 10.59668, 22.668786], [6.847585, 9.813716, 20.538779], [1.192804, 0.746942, 1.113267], [8.17832, 12.149651, 24.795368], [2.540934, 3.096358, 1.112784], [1.410184, 5.111513, 24.793101], [3.899015, 5.432053, 1.140792], [2.767334, 7.465177, 24.801969], [5.245916, 7.773969, 1.117958], [4.117963, 9.794652, 24.798733], [5.24245, 3.099252, 1.11334], [4.121621, 5.117041, 24.795699], [6.599326, 5.437993, 1.107582], [5.466464, 7.471308, 24.778685], [7.949403, 7.78265, 1.111529], [6.833702, 9.800976, 24.796326], [2.520069, 7.742844, 5.350079], [7.940188, 9.364665, 3.218374], [2.54769, 3.103325, 5.33762], [1.190431, 2.30266, 3.206264], [3.928941, 5.395583, 5.384114], [2.548093, 4.654632, 3.241722], [5.236935, 7.73902, 5.264421], [3.87173, 6.987726, 3.22199], [5.153816, 3.118384, 5.288862], [3.876239, 2.318494, 3.233513], [6.654072, 5.483053, 5.328916], [5.269529, 4.66628, 3.229823], [7.985874, 7.841031, 5.292227], [6.621219, 7.000838, 3.236797], [1.081525, 4.744269, 16.095675], [6.383673, 6.87346, 18.233816], [3.537162, 3.663128, 16.048736], [1.847557, 3.417348, 18.242509], [7.36437, 9.747953, 16.095638], [5.846209, 9.382926, 18.24304], [3.138437, 6.417244, 16.047738], [1.521777, 6.250217, 18.239203], [5.714661, 5.389189, 16.051212], [4.118337, 5.169463, 18.392133], [2.774518, 9.052444, 16.092461], [-0.002938, 1.723831, 18.246847], [5.293579, 8.005305, 16.097549], [3.773972, 8.001595, 18.264375], [1.043872, 4.700544, 11.841355], [6.262396, 6.82535, 13.972453], [3.554299, 3.700333, 11.839771], [1.999916, 3.47765, 13.985106], [7.411363, 9.719033, 11.834611], [5.860362, 9.48903, 13.979131], [3.161566, 6.379374, 11.838241], [1.61144, 6.164871, 13.974806], [5.66753, 5.373567, 11.839318], [4.128815, 5.151845, 14.006027], [1.422896, 2.028444, 11.819457], [-0.116909, 1.804839, 13.972542], [5.287165, 8.048402, 11.831258], [3.742659, 7.832116, 13.980657], [0.991732, 4.62367, 7.650258], [6.240408, 6.802027, 9.717485], [3.587878, 3.705494, 7.593461], [2.021869, 3.467021, 9.729321], [7.50218, 9.684898, 7.613808], [4.53212, 2.497679, 9.725903], [3.143376, 6.406071, 7.661781], [1.622035, 6.123831, 9.715453], [5.630415, 5.363674, 7.641987], [4.11041, 5.144712, 9.749088], [1.40578, 2.034337, 7.550981], [-0.119248, 1.802416, 9.706872], [5.293159, 8.082326, 7.696111], [3.723381, 7.834428, 9.719057]]}, "relaxed_by_dft_angstrom": {"symbols": ["Ru", "Ru", "Ru", "Ru", "Ru", "Ru", "Ru", "Ru", "Ru", "Ru", "Ru", "Ru", "Ru", "Ru", "Ru", "Ru", "Ru", "Ru", "Ru", "Ru", "Ru", "Ru", "Ru", "Ru", "Ru", "Ru", "Ru", "Ru", "Ru", "Ru", "Ru", "Ru", "Ru", "Ru", "Ru", "Ru", "Ru", "Ru", "Ru", "Ru", "Ru", "Ru", "Ru", "Ru", "Ru", "Ru", "Ru", "Ru", "Ru", "Ru", "Ru", "K", "Ru", "Ru", "Ru", "Ru", "Ru", "Ru", "Ru", "Ru", "Ru", "Ru", "Ru", "Ru", "Ru", "Ru", "Ru", "Ru", "Ru", "Ru", "Ru", "Ru", "Ru", "Ru", "Ru", "Ru", "Ru", "Ru", "Ru", "Ru", "Ru", "Ru", "Ru", "Ru"], "cell": [[6.75925, 2.341473, 0.0], [1.35185, 7.024419, 0.0], [0.225308, 2.809767, 25.827049]], "positions": [[1.426984, 3.538159, 22.673997], [6.814236, 5.174879, 20.541506], [2.721105, 5.908428, 22.700576], [1.403619, 5.102951, 20.549024], [4.104603, 8.234775, 22.677685], [2.720028, 7.416191, 20.538653], [5.47929, 10.527579, 22.699856], [4.178149, 9.773723, 20.523608], [5.508042, 5.924121, 22.698986], [4.116776, 5.106821, 20.813186], [6.823004, 8.234879, 22.672024], [5.46247, 7.46343, 20.569375], [8.181699, 10.589076, 22.668703], [6.845697, 9.792533, 20.557474], [1.192491, 0.735115, 1.117681], [8.180846, 12.134048, 24.79839], [2.534692, 3.081305, 1.11266], [1.408353, 5.100015, 24.787401], [3.897073, 5.414181, 1.128794], [2.765812, 7.454468, 24.79599], [5.246289, 7.751418, 1.103034], [4.116156, 9.786114, 24.793576], [5.240876, 3.08137, 1.106521], [4.119525, 5.110767, 24.807638], [6.600575, 5.418595, 1.110768], [5.465371, 7.4619, 24.795515], [7.950725, 7.767464, 1.115488], [6.83617, 9.791318, 24.80233], [2.520795, 7.730808, 5.343655], [7.94221, 9.335226, 3.217793], [2.546052, 3.074848, 5.318765], [1.190212, 2.283137, 3.202159], [3.907295, 5.360203, 5.383178], [2.548495, 4.638348, 3.24228], [5.235219, 7.710806, 5.277775], [3.880285, 6.966705, 3.219289], [5.170034, 3.098133, 5.312856], [3.880949, 2.286611, 3.232961], [6.644562, 5.419442, 5.318179], [5.254184, 4.638219, 3.236154], [7.981257, 7.793045, 5.302299], [6.611865, 6.971684, 3.236411], [1.079322, 4.744677, 16.096455], [6.372594, 6.893669, 18.229535], [3.53467, 3.677821, 16.043936], [1.849432, 3.424906, 18.242323], [7.372333, 9.746716, 16.094706], [5.857888, 9.384747, 18.215232], [3.143465, 6.417497, 16.043822], [1.505117, 6.240392, 18.233591], [5.714581, 5.388837, 16.049649], [4.127273, 5.168421, 18.432586], [2.780166, 9.06037, 16.10032], [0.009841, 1.714477, 18.231301], [5.293552, 8.008384, 16.103727], [3.767421, 8.014103, 18.261088], [1.042025, 4.716134, 11.844984], [6.268113, 6.834954, 13.972036], [3.55127, 3.71635, 11.841039], [1.993369, 3.488858, 13.979528], [7.418148, 9.734348, 11.84266], [5.86063, 9.496581, 13.976416], [3.163429, 6.398169, 11.836825], [1.613568, 6.176962, 13.975776], [5.672288, 5.385142, 11.838411], [4.132456, 5.162076, 14.004432], [1.423716, 2.046363, 11.818453], [-0.113049, 1.808768, 13.975531], [5.289464, 8.064803, 11.847924], [3.749352, 7.846824, 13.975942], [1.014628, 4.660006, 7.650185], [6.243129, 6.839048, 9.716853], [3.584108, 3.740228, 7.601673], [2.022547, 3.493824, 9.724984], [7.489566, 9.738949, 7.620574], [4.527802, 2.512987, 9.724285], [3.13224, 6.432825, 7.616356], [1.622671, 6.155739, 9.712898], [5.650857, 5.402948, 7.641669], [4.117224, 5.170613, 9.763194], [1.405842, 2.053984, 7.592887], [-0.123448, 1.825405, 9.701639], [5.282103, 8.109628, 7.669981], [3.735457, 7.850915, 9.712458]]}}], "run_times": ["r²SCAN lattice constants in the DFT code (2 atoms): 54 s on 16 vCPUs (Intel Xeon).", "r²SCAN equation of state in the DFT code (2 atoms): 19 s on 16 vCPUs (AMD EPYC).", "vibrations with the learned potential PET-OMat (96 atoms): 56 s on 16 vCPUs (AMD EPYC).", "search for sites, and vibrations, with the learned potential PET-OMat, 4 runs (80 to 96 atoms): 118 to 189 s each on 16 vCPUs (AMD EPYC).", "r²SCAN relaxation, 10 runs (80 to 96 atoms): 39 to 409 s each on 16 vCPUs (AMD EPYC, Intel Xeon).", "search for the boundary's structure with the learned potential PET-OMat, 3 runs (80 to 88 atoms): 65 to 67 s each on 16 vCPUs (AMD EPYC)."]}